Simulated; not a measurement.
{"material": "Pb in Ni at 900 K", "family": "solutes at the grain boundaries of a chip's metals", "design": {"metal": "Ni", "solute": "Pb", "kelvin": 900}, "subject": "A solute's segregation to high-angle grain boundaries of a metal", "method": "The DFT code: r²SCAN with PAW at 420 eV and Gaussian smearing of 0.2 eV, extrapolated to none, with spin where the host is Ni, and a starting spin on solutes that may keep one. One solute lies in a cube of 108 atoms, or at one of three high-angle boundaries in a periodic bicrystal of 88 to 100. The learned potential PET-OMat (or PET-MAD, for O and F in Ni) picks up to four sites at each, and DFT relaxes them. The boundaries' widths, the harmonic vibrations and the thermal expansion come from such a potential. White and Coghlan's isotherm combines the sites. Each energy is corrected, from DFT's stress, for the strain that the cell would release if the grain could swell or the boundary widen. The boundary's stiffness is the potential's.", "check_against_measurements": {"summary": "Fourteen pairs, eleven in Cu or Ni and one each in Al, Pt and Nb, were compared with tracer diffusion, Auger spectra, microanalysis and boundary energies (among them Divinski and co-workers' on Ag, Bi, Ge and Ni in Cu), whose methods can differ by 0.3 eV, and by 0.9 for Fe in Cu. The change between two solutes, which was tested only in Cu and Ni, was 0.28 eV off, against 0.46 for predicting no change (in Cu alone, 0.27 against 0.34), with 17 of 18 large changes in the right direction, and our values were on average 0.2 eV too strong, and up to 0.5, or 0.7 for Co in Nb, a metal that isn't offered because one of our boundaries in it is unsound. The measured values were about 0.6 of ours, so the error grows with the strength, and none stronger than −1.1 eV was checked outside Fe. In Fe, which isn't offered, ten pairs did worse than predicting no change (0.55 against 0.35). Six more pairs, whose measurements are probably only bounds, came out 0.2 to 0.7 eV stronger than those, and nothing checks a solute in Ag, the deepest site or the added volume. The clean boundaries' energies, which the reports print, failed a check against hot metals (0.92 J/m² in Cu, against 0.63).", "properties": {"free energy of segregation to the boundaries": {"bar": "missed, with an error in a change of 0.28 eV on the fourteen pairs that we picked after seeing the measurements and before calculating, which is just at the bar and beats the 0.46 of predicting no change, and of 0.47 eV, with 12 of 18 large changes in the right direction, under the rules as first written, where predicting no change gives 0.39", "least_change_taken_as_resolved": "0.55 eV"}}, "failed": {"a clean boundary's energy": "an error in a change of 0.60 in the logarithm, against a bar of 0.30 and 0.50 for predicting no change"}}, "limits": "Three ordered boundaries stand for a polycrystal's. The sites fill independently, so solutes neither attract nor repel one another, beyond their own images 7 to 10 Å away. Whether the solute would dissolve or precipitate isn't tested. A site is set aside if the boundary rebuilds around it and stays so without the solute. In the small cell one grain can slide about 1 Å towards a solute. Such sites are kept, and their number is rough. A solute with no preference comes out near −0.05 eV, since the sites that are counted can make several monolayers. A solute with spin starts from one state in each cell, and no lower one is sought. In test cells of non-magnetic metals, of which only Cu's had a grain boundary, other starts lowered none by more than 0.13 eV, except Co in Au (0.7 eV).", "values": [{"property": "volume that one dissolved atom adds", "value": 11.766, "unit": "Å³"}, {"property": "free energy of segregation to the boundaries", "value": -1.082, "unit": "eV"}, {"property": "segregation energy at the deepest site that was calculated", "value": -1.437, "unit": "eV"}], "free_energy_of_segregation_eV_by_kelvin": {"400": -1.075, "500": -1.078, "600": -1.082, "700": -1.084, "800": -1.084, "900": -1.082}, "report": "Ni is fcc here, with a = 3.478 Å and a bulk modulus of 220 GPa, and is ferromagnetic, with 0.80 µB an atom.\nIn the grain, Pb (in place of one Ni, 12 neighbours at 2.57 Å and the next at 3.49) changes the volume by +11.77 Å³, or +112% of one Ni atom's. The learned potential PET-OMat relaxed that cell, and r²SCAN's forces on it were too small to ask for a further step.\nThe energy to move one Pb from the grain to each site, without vibrations, so that a negative one attracts it. The learned potential PET-OMat picked and first relaxed these sites, and r²SCAN in the DFT code relaxed them further wherever its forces asked for that. A site's number names a place in that clean boundary, and is the same for every solute in this metal. Its count can take in other sites that are nearly alike.\n  Σ5(210) tilt, clean 1.42 J/m² at 0 K:\n    -1.44 eV, counted as 7.4 sites/nm² (in place of one Ni, 0.0 Å from site 3, 12 neighbours at 2.65–2.70 Å and the next at 3.48)\n    -1.00 eV, counted as 14.8 sites/nm² (in place of one Ni, 0.4 Å from site 2, 12 neighbours at 2.52–3.00 Å and the next at 3.23)\n  Σ9(221) tilt, clean 1.30 J/m² at 0 K:\n    -0.79 eV, counted as 11.0 sites/nm² (in place of one Ni, 0.3 Å from site 2, with like sites only 2.46 Å apart, 11 neighbours at 2.42–2.80 Å and the next at 3.18)\n    -0.65 eV, counted as 11.0 sites/nm² (in place of one Ni, 0.2 Å from site 3, with like sites only 2.46 Å apart, 13 neighbours at 2.52–3.13 Å and the next at 3.60)\n    -0.44 eV, counted as 11.0 sites/nm² (in place of one Ni, 0.2 Å from site 4, with like sites only 2.46 Å apart, 11 neighbours at 2.50–2.75 Å and the next at 3.26)\n    Sites set aside, since the metal stayed rebuilt in the potential once the solute was gone: 1.\n  Σ5(100) twist, clean 1.24 J/m² at 0 K:\n    -1.16 eV, counted as 6.6 sites/nm² (in place of one Ni, 0.0 Å from site 2, 12 neighbours at 2.62–2.67 Å and the next at 3.42)\n    -1.01 eV, counted as 26.4 sites/nm² (in place of one Ni, 0.2 Å from site 1, with like sites only 2.27 Å apart, 11 neighbours at 2.43–2.86 Å and the next at 3.14)\nTo the three boundaries together, at 900 K and a quarter of a monolayer, the free energy of segregation is -1.08 eV. It would be -1.09 without the vibrations and thermal expansion, which are the learned potential's, on the structures that it relaxed.", "cells": [{"cell": "clean grain", "dft_version": "0.2.0", "k_mesh": [6, 6, 6], "energy_eV": -631290.782181443, "stress_GPa": [[-0.0694, 0.0, 0.0], [0.0, -0.0694, -0.0], [0.0, -0.0, -0.0694]], "total_site_moment_bohr_magnetons": 86.29, "start_made_by": "the ideal lattice", "start_angstrom": {"symbols": ["Ni", "Ni", "Ni", "Ni", "Ni", "Ni", "Ni", "Ni", "Ni", "Ni", "Ni", "Ni", "Ni", "Ni", "Ni", "Ni", "Ni", "Ni", "Ni", "Ni", "Ni", "Ni", "Ni", "Ni", "Ni", "Ni", "Ni", "Ni", "Ni", "Ni", "Ni", "Ni", "Ni", "Ni", "Ni", "Ni", "Ni", "Ni", "Ni", "Ni", "Ni", "Ni", "Ni", "Ni", "Ni", "Ni", "Ni", "Ni", "Ni", "Ni", "Ni", "Ni", "Ni", "Ni", "Ni", "Ni", "Ni", "Ni", "Ni", "Ni", "Ni", "Ni", "Ni", "Ni", "Ni", "Ni", "Ni", "Ni", "Ni", "Ni", "Ni", "Ni", "Ni", "Ni", "Ni", "Ni", "Ni", "Ni", "Ni", "Ni", "Ni", "Ni", "Ni", "Ni", "Ni", "Ni", "Ni", "Ni", "Ni", "Ni", "Ni", "Ni", "Ni", "Ni", "Ni", "Ni", "Ni", "Ni", "Ni", "Ni", "Ni", "Ni", "Ni", "Ni", "Ni", "Ni", "Ni", "Ni"], "cell": [[10.4352, 0.0, 0.0], [0.0, 10.4352, 0.0], [0.0, 0.0, 10.4352]], "positions": [[0.0, 0.0, 0.0], [0.0, 1.7392, 1.7392], [1.7392, 0.0, 1.7392], [1.7392, 1.7392, 0.0], [0.0, 0.0, 3.4784], [0.0, 1.7392, 5.2176], [1.7392, 0.0, 5.2176], [1.7392, 1.7392, 3.4784], [0.0, 0.0, 6.9568], [0.0, 1.7392, 8.696], [1.7392, 0.0, 8.696], [1.7392, 1.7392, 6.9568], [0.0, 3.4784, 0.0], [0.0, 5.2176, 1.7392], [1.7392, 3.4784, 1.7392], [1.7392, 5.2176, 0.0], [0.0, 3.4784, 3.4784], [0.0, 5.2176, 5.2176], [1.7392, 3.4784, 5.2176], [1.7392, 5.2176, 3.4784], [0.0, 3.4784, 6.9568], [0.0, 5.2176, 8.696], [1.7392, 3.4784, 8.696], [1.7392, 5.2176, 6.9568], [0.0, 6.9568, 0.0], [0.0, 8.696, 1.7392], [1.7392, 6.9568, 1.7392], [1.7392, 8.696, 0.0], [0.0, 6.9568, 3.4784], [0.0, 8.696, 5.2176], [1.7392, 6.9568, 5.2176], [1.7392, 8.696, 3.4784], [0.0, 6.9568, 6.9568], [0.0, 8.696, 8.696], [1.7392, 6.9568, 8.696], [1.7392, 8.696, 6.9568], [3.4784, 0.0, 0.0], [3.4784, 1.7392, 1.7392], [5.2176, 0.0, 1.7392], [5.2176, 1.7392, 0.0], [3.4784, 0.0, 3.4784], [3.4784, 1.7392, 5.2176], [5.2176, 0.0, 5.2176], [5.2176, 1.7392, 3.4784], [3.4784, 0.0, 6.9568], [3.4784, 1.7392, 8.696], [5.2176, 0.0, 8.696], [5.2176, 1.7392, 6.9568], [3.4784, 3.4784, 0.0], [3.4784, 5.2176, 1.7392], [5.2176, 3.4784, 1.7392], [5.2176, 5.2176, 0.0], [3.4784, 3.4784, 3.4784], [3.4784, 5.2176, 5.2176], [5.2176, 3.4784, 5.2176], [5.2176, 5.2176, 3.4784], [3.4784, 3.4784, 6.9568], [3.4784, 5.2176, 8.696], [5.2176, 3.4784, 8.696], [5.2176, 5.2176, 6.9568], [3.4784, 6.9568, 0.0], [3.4784, 8.696, 1.7392], [5.2176, 6.9568, 1.7392], [5.2176, 8.696, 0.0], [3.4784, 6.9568, 3.4784], [3.4784, 8.696, 5.2176], [5.2176, 6.9568, 5.2176], [5.2176, 8.696, 3.4784], [3.4784, 6.9568, 6.9568], [3.4784, 8.696, 8.696], [5.2176, 6.9568, 8.696], [5.2176, 8.696, 6.9568], [6.9568, 0.0, 0.0], [6.9568, 1.7392, 1.7392], [8.696, 0.0, 1.7392], [8.696, 1.7392, 0.0], [6.9568, 0.0, 3.4784], [6.9568, 1.7392, 5.2176], [8.696, 0.0, 5.2176], [8.696, 1.7392, 3.4784], [6.9568, 0.0, 6.9568], [6.9568, 1.7392, 8.696], [8.696, 0.0, 8.696], [8.696, 1.7392, 6.9568], [6.9568, 3.4784, 0.0], [6.9568, 5.2176, 1.7392], [8.696, 3.4784, 1.7392], [8.696, 5.2176, 0.0], [6.9568, 3.4784, 3.4784], [6.9568, 5.2176, 5.2176], [8.696, 3.4784, 5.2176], [8.696, 5.2176, 3.4784], [6.9568, 3.4784, 6.9568], [6.9568, 5.2176, 8.696], [8.696, 3.4784, 8.696], [8.696, 5.2176, 6.9568], [6.9568, 6.9568, 0.0], [6.9568, 8.696, 1.7392], [8.696, 6.9568, 1.7392], [8.696, 8.696, 0.0], [6.9568, 6.9568, 3.4784], [6.9568, 8.696, 5.2176], [8.696, 6.9568, 5.2176], [8.696, 8.696, 3.4784], [6.9568, 6.9568, 6.9568], [6.9568, 8.696, 8.696], [8.696, 6.9568, 8.696], [8.696, 8.696, 6.9568]]}, "relaxed_by_dft_angstrom": {"symbols": ["Ni", "Ni", "Ni", "Ni", "Ni", "Ni", "Ni", "Ni", "Ni", "Ni", "Ni", "Ni", "Ni", "Ni", "Ni", "Ni", "Ni", "Ni", "Ni", "Ni", "Ni", "Ni", "Ni", "Ni", "Ni", "Ni", "Ni", "Ni", "Ni", "Ni", "Ni", "Ni", "Ni", "Ni", "Ni", "Ni", "Ni", "Ni", "Ni", "Ni", "Ni", "Ni", "Ni", "Ni", "Ni", "Ni", "Ni", "Ni", "Ni", "Ni", "Ni", "Ni", "Ni", "Ni", "Ni", "Ni", "Ni", "Ni", "Ni", "Ni", "Ni", "Ni", "Ni", "Ni", "Ni", "Ni", "Ni", "Ni", "Ni", "Ni", "Ni", "Ni", "Ni", "Ni", "Ni", "Ni", "Ni", "Ni", "Ni", "Ni", "Ni", "Ni", "Ni", "Ni", "Ni", "Ni", "Ni", "Ni", "Ni", "Ni", "Ni", "Ni", "Ni", "Ni", "Ni", "Ni", "Ni", "Ni", "Ni", "Ni", "Ni", "Ni", "Ni", "Ni", "Ni", "Ni", "Ni", "Ni"], "cell": [[10.4352, 0.0, 0.0], [0.0, 10.4352, 0.0], [0.0, 0.0, 10.4352]], "positions": [[-0.0, -0.0, -0.0], [-0.0, 1.7392, 1.7392], [1.7392, -0.0, 1.7392], [1.7392, 1.7392, -0.0], [-0.0, -0.0, 3.4784], [-0.0, 1.7392, 5.2176], [1.7392, -0.0, 5.2176], [1.7392, 1.7392, 3.4784], [-0.0, -0.0, 6.9568], [-0.0, 1.7392, 8.696], [1.7392, -0.0, 8.696], [1.7392, 1.7392, 6.9568], [-0.0, 3.4784, -0.0], [-0.0, 5.2176, 1.7392], [1.7392, 3.4784, 1.7392], [1.7392, 5.2176, -0.0], [-0.0, 3.4784, 3.4784], [-0.0, 5.2176, 5.2176], [1.7392, 3.4784, 5.2176], [1.7392, 5.2176, 3.4784], [-0.0, 3.4784, 6.9568], [-0.0, 5.2176, 8.696], [1.7392, 3.4784, 8.696], [1.7392, 5.2176, 6.9568], [-0.0, 6.9568, -0.0], [-0.0, 8.696, 1.7392], [1.7392, 6.9568, 1.7392], [1.7392, 8.696, -0.0], [-0.0, 6.9568, 3.4784], [-0.0, 8.696, 5.2176], [1.7392, 6.9568, 5.2176], [1.7392, 8.696, 3.4784], [-0.0, 6.9568, 6.9568], [-0.0, 8.696, 8.696], [1.7392, 6.9568, 8.696], [1.7392, 8.696, 6.9568], [3.4784, -0.0, -0.0], [3.4784, 1.7392, 1.7392], [5.2176, -0.0, 1.7392], [5.2176, 1.7392, -0.0], [3.4784, -0.0, 3.4784], [3.4784, 1.7392, 5.2176], [5.2176, -0.0, 5.2176], [5.2176, 1.7392, 3.4784], [3.4784, -0.0, 6.9568], [3.4784, 1.7392, 8.696], [5.2176, -0.0, 8.696], [5.2176, 1.7392, 6.9568], [3.4784, 3.4784, -0.0], [3.4784, 5.2176, 1.7392], [5.2176, 3.4784, 1.7392], [5.2176, 5.2176, -0.0], [3.4784, 3.4784, 3.4784], [3.4784, 5.2176, 5.2176], [5.2176, 3.4784, 5.2176], [5.2176, 5.2176, 3.4784], [3.4784, 3.4784, 6.9568], [3.4784, 5.2176, 8.696], [5.2176, 3.4784, 8.696], [5.2176, 5.2176, 6.9568], [3.4784, 6.9568, -0.0], [3.4784, 8.696, 1.7392], [5.2176, 6.9568, 1.7392], [5.2176, 8.696, -0.0], [3.4784, 6.9568, 3.4784], [3.4784, 8.696, 5.2176], [5.2176, 6.9568, 5.2176], [5.2176, 8.696, 3.4784], [3.4784, 6.9568, 6.9568], [3.4784, 8.696, 8.696], [5.2176, 6.9568, 8.696], [5.2176, 8.696, 6.9568], [6.9568, -0.0, -0.0], [6.9568, 1.7392, 1.7392], [8.696, -0.0, 1.7392], [8.696, 1.7392, -0.0], [6.9568, -0.0, 3.4784], [6.9568, 1.7392, 5.2176], [8.696, -0.0, 5.2176], [8.696, 1.7392, 3.4784], [6.9568, -0.0, 6.9568], [6.9568, 1.7392, 8.696], [8.696, -0.0, 8.696], [8.696, 1.7392, 6.9568], [6.9568, 3.4784, -0.0], [6.9568, 5.2176, 1.7392], [8.696, 3.4784, 1.7392], [8.696, 5.2176, -0.0], [6.9568, 3.4784, 3.4784], [6.9568, 5.2176, 5.2176], [8.696, 3.4784, 5.2176], [8.696, 5.2176, 3.4784], [6.9568, 3.4784, 6.9568], [6.9568, 5.2176, 8.696], [8.696, 3.4784, 8.696], [8.696, 5.2176, 6.9568], [6.9568, 6.9568, -0.0], [6.9568, 8.696, 1.7392], [8.696, 6.9568, 1.7392], [8.696, 8.696, -0.0], [6.9568, 6.9568, 3.4784], [6.9568, 8.696, 5.2176], [8.696, 6.9568, 5.2176], [8.696, 8.696, 3.4784], [6.9568, 6.9568, 6.9568], [6.9568, 8.696, 8.696], [8.696, 6.9568, 8.696], [8.696, 8.696, 6.9568]]}}, {"cell": "grain with one Pb", "site": "in place of one Ni, 12 neighbours at 2.57 Å and the next at 3.49", "energy_from_the_grain_eV": 0.0, "dft_version": "0.2.0", "k_mesh": [6, 6, 6], "energy_eV": -637364.5360868452, "stress_GPa": [[-2.3494, -0.0, 0.0], [-0.0, -2.3494, -0.0], [0.0, -0.0, -2.3494]], "total_site_moment_bohr_magnetons": 83.47, "start_made_by": "relaxation in the learned potential PET-OMat", "start_angstrom": {"symbols": ["Pb", "Ni", "Ni", "Ni", "Ni", "Ni", "Ni", "Ni", "Ni", "Ni", "Ni", "Ni", "Ni", "Ni", "Ni", "Ni", "Ni", "Ni", "Ni", "Ni", "Ni", "Ni", "Ni", "Ni", "Ni", "Ni", "Ni", "Ni", "Ni", "Ni", "Ni", "Ni", "Ni", "Ni", "Ni", "Ni", "Ni", "Ni", "Ni", "Ni", "Ni", "Ni", "Ni", "Ni", "Ni", "Ni", "Ni", "Ni", "Ni", "Ni", "Ni", "Ni", "Ni", "Ni", "Ni", "Ni", "Ni", "Ni", "Ni", "Ni", "Ni", "Ni", "Ni", "Ni", "Ni", "Ni", "Ni", "Ni", "Ni", "Ni", "Ni", "Ni", "Ni", "Ni", "Ni", "Ni", "Ni", "Ni", "Ni", "Ni", "Ni", "Ni", "Ni", "Ni", "Ni", "Ni", "Ni", "Ni", "Ni", "Ni", "Ni", "Ni", "Ni", "Ni", "Ni", "Ni", "Ni", "Ni", "Ni", "Ni", "Ni", "Ni", "Ni", "Ni", "Ni", "Ni", "Ni", "Ni"], "cell": [[10.4352, 0.0, 0.0], [0.0, 10.4352, 0.0], [0.0, 0.0, 10.4352]], "positions": [[0.001142, 0.002503, 0.005775], [0.001142, 1.818016, 1.821288], [1.816654, 0.002503, 1.821288], [1.816654, 1.818016, 0.005775], [0.001142, 0.002503, 3.494351], [0.001142, 1.746542, 5.223375], [1.74518, 0.002503, 5.223375], [1.75215, 1.753512, 3.50174], [0.001142, 0.002503, 6.952399], [0.001142, 1.818016, 8.625463], [1.816654, 0.002503, 8.625463], [1.75215, 1.753512, 6.945011], [0.001142, 3.491079, 0.005775], [0.001142, 5.220103, 1.749814], [1.75215, 3.498468, 1.756784], [1.74518, 5.220103, 0.005775], [0.001142, 3.507161, 3.510433], [0.001142, 5.220103, 5.223375], [1.748335, 3.487252, 5.223375], [1.748335, 5.220103, 3.490524], [0.001142, 3.507161, 6.936318], [0.001142, 5.220103, 8.696936], [1.75215, 3.498468, 8.689966], [1.748335, 5.220103, 6.956227], [0.001142, 6.949127, 0.005775], [0.001142, 8.622191, 1.821288], [1.75215, 6.941739, 1.756784], [1.816654, 8.622191, 0.005775], [0.001142, 6.933046, 3.510433], [0.001142, 8.693664, 5.223375], [1.748335, 6.952955, 5.223375], [1.75215, 8.686694, 3.50174], [0.001142, 6.933046, 6.936318], [0.001142, 8.622191, 8.625463], [1.75215, 6.941739, 8.689966], [1.75215, 8.686694, 6.945011], [3.489717, 0.002503, 0.005775], [3.497106, 1.753512, 1.756784], [5.218742, 0.002503, 1.749814], [5.218742, 1.746542, 0.005775], [3.505799, 0.002503, 3.510433], [3.48589, 1.749697, 5.223375], [5.218742, 0.002503, 5.223375], [5.218742, 1.749697, 3.490524], [3.505799, 0.002503, 6.936318], [3.497106, 1.753512, 8.689966], [5.218742, 0.002503, 8.696936], [5.218742, 1.749697, 6.956227], [3.505799, 3.507161, 0.005775], [3.48589, 5.220103, 1.752969], [5.218742, 3.487252, 1.752969], [5.218742, 5.220103, 0.005775], [3.484676, 3.486038, 3.48931], [3.484347, 5.220103, 5.223375], [5.218742, 3.485708, 5.223375], [5.218742, 5.220103, 3.48898], [3.484676, 3.486038, 6.957441], [3.48589, 5.220103, 8.693782], [5.218742, 3.487252, 8.693782], [5.218742, 5.220103, 6.95777], [3.505799, 6.933046, 0.005775], [3.497106, 8.686694, 1.756784], [5.218742, 6.952955, 1.752969], [5.218742, 8.693664, 0.005775], [3.484676, 6.954169, 3.48931], [3.48589, 8.69051, 5.223375], [5.218742, 6.954498, 5.223375], [5.218742, 8.69051, 3.490524], [3.484676, 6.954169, 6.957441], [3.497106, 8.686694, 8.689966], [5.218742, 6.952955, 8.693782], [5.218742, 8.69051, 6.956227], [6.947766, 0.002503, 0.005775], [6.940377, 1.753512, 1.756784], [8.620829, 0.002503, 1.821288], [8.620829, 1.818016, 0.005775], [6.931684, 0.002503, 3.510433], [6.951593, 1.749697, 5.223375], [8.692303, 0.002503, 5.223375], [8.685333, 1.753512, 3.50174], [6.931684, 0.002503, 6.936318], [6.940377, 1.753512, 8.689966], [8.620829, 0.002503, 8.625463], [8.685333, 1.753512, 6.945011], [6.931684, 3.507161, 0.005775], [6.951593, 5.220103, 1.752969], [8.685333, 3.498468, 1.756784], [8.692303, 5.220103, 0.005775], [6.952807, 3.486038, 3.48931], [6.953137, 5.220103, 5.223375], [8.689148, 3.487252, 5.223375], [8.689148, 5.220103, 3.490524], [6.952807, 3.486038, 6.957441], [6.951593, 5.220103, 8.693782], [8.685333, 3.498468, 8.689966], [8.689148, 5.220103, 6.956227], [6.931684, 6.933046, 0.005775], [6.940377, 8.686694, 1.756784], [8.685333, 6.941739, 1.756784], [8.620829, 8.622191, 0.005775], [6.952807, 6.954169, 3.48931], [6.951593, 8.69051, 5.223375], [8.689148, 6.952955, 5.223375], [8.685333, 8.686694, 3.50174], [6.952807, 6.954169, 6.957441], [6.940377, 8.686694, 8.689966], [8.685333, 6.941739, 8.689966], [8.685333, 8.686694, 6.945011]]}, "relaxed_by_dft_angstrom": {"symbols": ["Pb", "Ni", "Ni", "Ni", "Ni", "Ni", "Ni", "Ni", "Ni", "Ni", "Ni", "Ni", "Ni", "Ni", "Ni", "Ni", "Ni", "Ni", "Ni", "Ni", "Ni", "Ni", "Ni", "Ni", "Ni", "Ni", "Ni", "Ni", "Ni", "Ni", "Ni", "Ni", "Ni", "Ni", "Ni", "Ni", "Ni", "Ni", "Ni", "Ni", "Ni", "Ni", "Ni", "Ni", "Ni", "Ni", "Ni", "Ni", "Ni", "Ni", "Ni", "Ni", "Ni", "Ni", "Ni", "Ni", "Ni", "Ni", "Ni", "Ni", "Ni", "Ni", "Ni", "Ni", "Ni", "Ni", "Ni", "Ni", "Ni", "Ni", "Ni", "Ni", "Ni", "Ni", "Ni", "Ni", "Ni", "Ni", "Ni", "Ni", "Ni", "Ni", "Ni", "Ni", "Ni", "Ni", "Ni", "Ni", "Ni", "Ni", "Ni", "Ni", "Ni", "Ni", "Ni", "Ni", "Ni", "Ni", "Ni", "Ni", "Ni", "Ni", "Ni", "Ni", "Ni", "Ni", "Ni", "Ni"], "cell": [[10.4352, 0.0, 0.0], [0.0, 10.4352, 0.0], [0.0, 0.0, 10.4352]], "positions": [[0.001142, 0.002503, 0.005775], [0.001142, 1.818016, 1.821288], [1.816654, 0.002503, 1.821288], [1.816654, 1.818016, 0.005775], [0.001142, 0.002503, 3.494351], [0.001142, 1.746542, 5.223375], [1.745181, 0.002503, 5.223375], [1.752151, 1.753512, 3.50174], [0.001142, 0.002503, 6.952399], [0.001142, 1.818016, 8.625463], [1.816654, 0.002503, 8.625463], [1.752151, 1.753512, 6.945011], [0.001142, 3.491079, 0.005775], [0.001142, 5.220103, 1.749814], [1.752151, 3.498468, 1.756784], [1.745181, 5.220103, 0.005775], [0.001142, 3.507161, 3.510433], [0.001142, 5.220103, 5.223375], [1.748335, 3.487252, 5.223375], [1.748335, 5.220103, 3.490524], [0.001142, 3.507161, 6.936318], [0.001142, 5.220103, 8.696936], [1.752151, 3.498468, 8.689966], [1.748335, 5.220103, 6.956227], [0.001142, 6.949127, 0.005775], [0.001142, 8.622191, 1.821288], [1.752151, 6.941739, 1.756784], [1.816654, 8.622191, 0.005775], [0.001142, 6.933046, 3.510433], [0.001142, 8.693664, 5.223375], [1.748335, 6.952955, 5.223375], [1.752151, 8.686694, 3.50174], [0.001142, 6.933046, 6.936318], [0.001142, 8.622191, 8.625463], [1.752151, 6.941739, 8.689966], [1.752151, 8.686694, 6.945011], [3.489718, 0.002503, 0.005775], [3.497106, 1.753512, 1.756784], [5.218742, 0.002503, 1.749814], [5.218742, 1.746542, 0.005775], [3.505799, 0.002503, 3.510433], [3.48589, 1.749697, 5.223375], [5.218742, 0.002503, 5.223375], [5.218742, 1.749697, 3.490524], [3.505799, 0.002503, 6.936318], [3.497106, 1.753512, 8.689966], [5.218742, 0.002503, 8.696936], [5.218742, 1.749697, 6.956227], [3.505799, 3.507161, 0.005775], [3.48589, 5.220103, 1.752969], [5.218742, 3.487252, 1.752969], [5.218742, 5.220103, 0.005775], [3.484676, 3.486038, 3.48931], [3.484347, 5.220103, 5.223375], [5.218742, 3.485708, 5.223375], [5.218742, 5.220103, 3.48898], [3.484676, 3.486038, 6.957441], [3.48589, 5.220103, 8.693782], [5.218742, 3.487252, 8.693782], [5.218742, 5.220103, 6.95777], [3.505799, 6.933046, 0.005775], [3.497106, 8.686694, 1.756784], [5.218742, 6.952955, 1.752969], [5.218742, 8.693664, 0.005775], [3.484676, 6.954169, 3.48931], [3.48589, 8.69051, 5.223375], [5.218742, 6.954498, 5.223375], [5.218742, 8.69051, 3.490524], [3.484676, 6.954169, 6.957441], [3.497106, 8.686694, 8.689966], [5.218742, 6.952955, 8.693782], [5.218742, 8.69051, 6.956227], [6.947766, 0.002503, 0.005775], [6.940377, 1.753512, 1.756784], [8.620829, 0.002503, 1.821288], [8.620829, 1.818016, 0.005775], [6.931684, 0.002503, 3.510433], [6.951593, 1.749697, 5.223375], [8.692303, 0.002503, 5.223375], [8.685333, 1.753512, 3.50174], [6.931684, 0.002503, 6.936318], [6.940377, 1.753512, 8.689966], [8.620829, 0.002503, 8.625463], [8.685333, 1.753512, 6.945011], [6.931684, 3.507161, 0.005775], [6.951593, 5.220103, 1.752969], [8.685333, 3.498468, 1.756784], [8.692303, 5.220103, 0.005775], [6.952807, 3.486038, 3.48931], [6.953137, 5.220103, 5.223375], [8.689148, 3.487252, 5.223375], [8.689148, 5.220103, 3.490524], [6.952807, 3.486038, 6.957441], [6.951593, 5.220103, 8.693782], [8.685333, 3.498468, 8.689966], [8.689148, 5.220103, 6.956227], [6.931684, 6.933046, 0.005775], [6.940377, 8.686694, 1.756784], [8.685333, 6.941739, 1.756784], [8.620829, 8.622191, 0.005775], [6.952807, 6.954169, 3.48931], [6.951593, 8.69051, 5.223375], [8.689148, 6.952955, 5.223375], [8.685333, 8.686694, 3.50174], [6.952807, 6.954169, 6.957441], [6.940377, 8.686694, 8.689966], [8.685333, 6.941739, 8.689966], [8.685333, 8.686694, 6.945011]]}}, {"cell": "clean Σ5(210) tilt boundary", "dft_version": "0.2.0", "k_mesh": [5, 4, 2], "energy_eV": -514375.4687607335, "stress_GPa": [[2.1371, 0.0001, -0.1348], [0.0001, 3.2277, -0.0637], [-0.1348, -0.0637, -0.5934]], "total_site_moment_bohr_magnetons": 72.12, "start_made_by": "relaxation in the learned potential PET-OMat", "start_angstrom": {"symbols": ["Ni", "Ni", "Ni", "Ni", "Ni", "Ni", "Ni", "Ni", "Ni", "Ni", "Ni", "Ni", "Ni", "Ni", "Ni", "Ni", "Ni", "Ni", "Ni", "Ni", "Ni", "Ni", "Ni", "Ni", "Ni", "Ni", "Ni", "Ni", "Ni", "Ni", "Ni", "Ni", "Ni", "Ni", "Ni", "Ni", "Ni", "Ni", "Ni", "Ni", "Ni", "Ni", "Ni", "Ni", "Ni", "Ni", "Ni", "Ni", "Ni", "Ni", "Ni", "Ni", "Ni", "Ni", "Ni", "Ni", "Ni", "Ni", "Ni", "Ni", "Ni", "Ni", "Ni", "Ni", "Ni", "Ni", "Ni", "Ni", "Ni", "Ni", "Ni", "Ni", "Ni", "Ni", "Ni", "Ni", "Ni", "Ni", "Ni", "Ni", "Ni", "Ni", "Ni", "Ni", "Ni", "Ni", "Ni", "Ni"], "cell": [[6.9568, 0.0, 0.0], [0.0, 7.777939, -0.0], [-0.028987, 1.490772, 17.769768]], "positions": [[1.725689, 1.976491, 14.00694], [3.465594, 3.524766, 14.529342], [1.725414, 5.067471, 15.390601], [1.724205, 2.766764, 16.230009], [3.46329, 4.294978, 16.908952], [6.940482, 1.99427, 17.748361], [1.750888, 2.046204, 0.839851], [3.490792, 3.594479, 1.362253], [3.485547, 1.214253, 2.464736], [1.741833, 2.018969, 4.109696], [1.741341, 7.460923, 3.548519], [6.948535, 8.245686, 12.904457], [1.735941, 1.999016, 11.820674], [3.474649, 3.552001, 11.259497], [3.475516, 1.204352, 10.425096], [1.737266, 2.798121, 9.601908], [1.737673, 8.230225, 8.861344], [3.477462, 2.002513, 8.084547], [1.73902, 3.568457, 7.284646], [1.739609, 1.229714, 6.507849], [3.479215, 2.772849, 5.767285], [3.480165, 0.477648, 4.944097], [3.464889, 5.86546, 14.00694], [5.204794, 7.413736, 14.529342], [3.464614, 8.956441, 15.390601], [3.463405, 6.655733, 16.230009], [5.20249, 8.183947, 16.908952], [1.722882, 5.88324, 17.748361], [3.490088, 5.935173, 0.839851], [5.229992, 7.483448, 1.362253], [5.224747, 5.103223, 2.464736], [3.481033, 5.907939, 4.109696], [3.480541, 3.571954, 3.548519], [1.730935, 4.356716, 12.904457], [3.475141, 5.887986, 11.820674], [5.213849, 7.44097, 11.259497], [5.214716, 5.093322, 10.425096], [3.476466, 6.68709, 9.601908], [3.476873, 4.341256, 8.861344], [5.216662, 5.891482, 8.084547], [3.47822, 7.457426, 7.284646], [3.478809, 5.118683, 6.507849], [5.218415, 6.661819, 5.767285], [5.219365, 4.366617, 4.944097], [5.204089, 1.976491, 14.00694], [6.943994, 3.524766, 14.529342], [5.203814, 5.067471, 15.390601], [5.202605, 2.766764, 16.230009], [6.94169, 4.294978, 16.908952], [3.462082, 1.99427, 17.748361], [5.229288, 2.046204, 0.839851], [6.969192, 3.594479, 1.362253], [6.963947, 1.214253, 2.464736], [5.220233, 2.018969, 4.109696], [5.219741, 7.460923, 3.548519], [3.470135, 8.245686, 12.904457], [5.214341, 1.999016, 11.820674], [6.953049, 3.552001, 11.259497], [6.953916, 1.204352, 10.425096], [5.215666, 2.798121, 9.601908], [5.216073, 8.230225, 8.861344], [6.955862, 2.002513, 8.084547], [5.21742, 3.568457, 7.284646], [5.218009, 1.229714, 6.507849], [6.957615, 2.772849, 5.767285], [6.958565, 0.477648, 4.944097], [6.943289, 5.86546, 14.00694], [1.726394, 7.413736, 14.529342], [6.943014, 8.956441, 15.390601], [6.941805, 6.655733, 16.230009], [1.72409, 8.183947, 16.908952], [5.201282, 5.88324, 17.748361], [6.968488, 5.935173, 0.839851], [1.751592, 7.483448, 1.362253], [1.746347, 5.103223, 2.464736], [6.959433, 5.907939, 4.109696], [6.958941, 3.571954, 3.548519], [5.209335, 4.356716, 12.904457], [6.953541, 5.887986, 11.820674], [1.735449, 7.44097, 11.259497], [1.736316, 5.093322, 10.425096], [6.954866, 6.68709, 9.601908], [6.955273, 4.341256, 8.861344], [1.738262, 5.891482, 8.084547], [6.95662, 7.457426, 7.284646], [6.957209, 5.118683, 6.507849], [1.740015, 6.661819, 5.767285], [1.740965, 4.366617, 4.944097]]}, "relaxed_by_dft_angstrom": {"symbols": ["Ni", "Ni", "Ni", "Ni", "Ni", "Ni", "Ni", "Ni", "Ni", "Ni", "Ni", "Ni", "Ni", "Ni", "Ni", "Ni", "Ni", "Ni", "Ni", "Ni", "Ni", "Ni", "Ni", "Ni", "Ni", "Ni", "Ni", "Ni", "Ni", "Ni", "Ni", "Ni", "Ni", "Ni", "Ni", "Ni", "Ni", "Ni", "Ni", "Ni", "Ni", "Ni", "Ni", "Ni", "Ni", "Ni", "Ni", "Ni", "Ni", "Ni", "Ni", "Ni", "Ni", "Ni", "Ni", "Ni", "Ni", "Ni", "Ni", "Ni", "Ni", "Ni", "Ni", "Ni", "Ni", "Ni", "Ni", "Ni", "Ni", "Ni", "Ni", "Ni", "Ni", "Ni", "Ni", "Ni", "Ni", "Ni", "Ni", "Ni", "Ni", "Ni", "Ni", "Ni", "Ni", "Ni", "Ni", "Ni"], "cell": [[6.9568, 0.0, 0.0], [0.0, 7.777939, 0.0], [-0.028987, 1.490772, 17.769768]], "positions": [[1.725985, 1.972552, 14.000252], [3.465675, 3.532944, 14.53777], [1.725301, 5.07047, 15.395501], [1.724402, 2.764962, 16.223142], [3.463093, 4.296779, 16.915819], [6.940594, 1.991271, 17.74346], [1.750807, 2.038026, 0.831423], [3.490496, 3.598417, 1.368941], [3.485881, 1.221099, 2.466996], [1.742325, 2.009432, 4.12137], [1.741879, 7.462393, 3.549347], [6.948201, 8.238841, 12.902197], [1.735403, 1.997546, 11.819846], [3.474157, 3.561537, 11.247823], [3.475233, 1.210341, 10.416541], [1.736974, 2.797215, 9.600503], [1.737571, 8.229402, 8.856808], [3.477402, 2.004237, 8.085435], [1.739079, 3.566733, 7.283758], [1.739711, 1.230537, 6.512385], [3.479508, 2.773755, 5.76869], [3.480449, 0.471659, 4.952652], [3.465185, 5.861522, 14.000252], [5.204875, 7.421913, 14.53777], [3.464501, 8.95944, 15.395501], [3.463602, 6.653932, 16.223142], [5.202293, 8.185749, 16.915819], [1.722994, 5.880241, 17.74346], [3.490007, 5.926995, 0.831423], [5.229696, 7.487387, 1.368941], [5.225081, 5.110068, 2.466996], [3.481525, 5.898402, 4.12137], [3.481079, 3.573424, 3.549347], [1.730601, 4.349871, 12.902197], [3.474603, 5.886515, 11.819846], [5.213357, 7.450507, 11.247823], [5.214433, 5.09931, 10.416541], [3.476174, 6.686184, 9.600503], [3.476771, 4.340433, 8.856808], [5.216602, 5.893207, 8.085435], [3.478279, 7.455702, 7.283758], [3.478911, 5.119506, 6.512385], [5.218708, 6.662724, 5.76869], [5.219649, 4.360629, 4.952652], [5.204385, 1.972552, 14.000252], [6.944075, 3.532944, 14.53777], [5.203701, 5.07047, 15.395501], [5.202802, 2.764962, 16.223142], [6.941493, 4.296779, 16.915819], [3.462194, 1.991271, 17.74346], [5.229207, 2.038026, 0.831423], [6.968896, 3.598417, 1.368941], [6.964281, 1.221099, 2.466996], [5.220725, 2.009432, 4.12137], [5.220279, 7.462393, 3.549347], [3.469801, 8.238841, 12.902197], [5.213803, 1.997546, 11.819846], [6.952557, 3.561537, 11.247823], [6.953633, 1.210341, 10.416541], [5.215374, 2.797215, 9.600503], [5.215971, 8.229402, 8.856808], [6.955802, 2.004237, 8.085435], [5.217479, 3.566733, 7.283758], [5.218111, 1.230537, 6.512385], [6.957908, 2.773755, 5.76869], [6.958849, 0.471659, 4.952652], [6.943585, 5.861522, 14.000252], [1.726475, 7.421913, 14.53777], [6.942901, 8.95944, 15.395501], [6.942002, 6.653932, 16.223142], [1.723893, 8.185749, 16.915819], [5.201394, 5.880241, 17.74346], [6.968407, 5.926995, 0.831423], [1.751296, 7.487387, 1.368941], [1.746681, 5.110068, 2.466996], [6.959925, 5.898402, 4.12137], [6.959479, 3.573424, 3.549347], [5.209001, 4.349871, 12.902197], [6.953003, 5.886515, 11.819846], [1.734957, 7.450507, 11.247823], [1.736033, 5.09931, 10.416541], [6.954574, 6.686184, 9.600503], [6.955171, 4.340433, 8.856808], [1.738202, 5.893207, 8.085435], [6.956679, 7.455702, 7.283758], [6.957311, 5.119506, 6.512385], [1.740308, 6.662724, 5.76869], [1.741249, 4.360629, 4.952652]]}}, {"cell": "Σ5(210) tilt boundary with one Pb", "site": "in place of one Ni, 0.0 Å from site 3, 12 neighbours at 2.65–2.70 Å and the next at 3.48", "energy_from_the_grain_eV": -1.437, "dft_version": "0.2.0", "k_mesh": [5, 4, 2], "energy_eV": -520450.66052922705, "stress_GPa": [[0.0437, 0.0001, -0.1381], [0.0001, 1.1782, -0.0599], [-0.1381, -0.0599, -3.3696]], "total_site_moment_bohr_magnetons": 69.34, "start_made_by": "relaxation in the learned potential PET-OMat", "start_angstrom": {"symbols": ["Ni", "Ni", "Ni", "Ni", "Ni", "Ni", "Ni", "Ni", "Ni", "Ni", "Ni", "Ni", "Ni", "Ni", "Ni", "Ni", "Ni", "Ni", "Ni", "Ni", "Ni", "Ni", "Ni", "Ni", "Ni", "Ni", "Ni", "Ni", "Ni", "Ni", "Ni", "Ni", "Ni", "Ni", "Ni", "Ni", "Ni", "Ni", "Ni", "Ni", "Ni", "Ni", "Ni", "Ni", "Ni", "Ni", "Ni", "Ni", "Ni", "Ni", "Ni", "Ni", "Ni", "Ni", "Ni", "Pb", "Ni", "Ni", "Ni", "Ni", "Ni", "Ni", "Ni", "Ni", "Ni", "Ni", "Ni", "Ni", "Ni", "Ni", "Ni", "Ni", "Ni", "Ni", "Ni", "Ni", "Ni", "Ni", "Ni", "Ni", "Ni", "Ni", "Ni", "Ni", "Ni", "Ni", "Ni", "Ni"], "cell": [[6.9568, 0.0, 0.0], [0.0, 7.777939, 0.0], [-0.028987, 1.490772, 17.769768]], "positions": [[1.639692, 2.019782, 14.038569], [3.465911, 3.504559, 14.575607], [1.720836, 5.064727, 15.432619], [1.72176, 2.775214, 16.277303], [3.463901, 4.306362, 16.942686], [6.94116, 2.010301, 17.795717], [1.748241, 2.061001, 0.878471], [3.490433, 3.614705, 1.383616], [3.485182, 1.231645, 2.490489], [1.741431, 2.019375, 4.112348], [1.741644, 7.466941, 3.568392], [6.948464, 8.210845, 12.911933], [1.641811, 2.03173, 11.79737], [3.474255, 3.516787, 11.226779], [3.475926, 1.239605, 10.327691], [1.734381, 2.788978, 9.56359], [1.738542, 8.226327, 8.802065], [3.477341, 2.009196, 8.038499], [1.739908, 3.566696, 7.259734], [1.739039, 1.233092, 6.484908], [3.479174, 2.778007, 5.751722], [3.479685, 0.477431, 4.950532], [3.465074, 5.793068, 14.036684], [5.260226, 7.410631, 14.678099], [3.464414, 9.008389, 15.500838], [3.464331, 6.661839, 16.254414], [5.200815, 8.197736, 16.983495], [1.728508, 5.891913, 17.773233], [3.490449, 5.945046, 0.868051], [5.228771, 7.51059, 1.404823], [5.221367, 5.117312, 2.482712], [3.48112, 5.905561, 4.121476], [3.480005, 3.583793, 3.55323], [1.718246, 4.332712, 12.908968], [3.474198, 5.799782, 11.794218], [5.267231, 7.427536, 11.124786], [5.217208, 5.078073, 10.391163], [3.476045, 6.675758, 9.580989], [3.476493, 4.330584, 8.839231], [5.210818, 5.88411, 8.06693], [3.47788, 7.451878, 7.265418], [3.478571, 5.117569, 6.500035], [5.217131, 6.660505, 5.766044], [5.219429, 4.367374, 4.945582], [5.291968, 2.021038, 14.038846], [6.944842, 3.581379, 14.610181], [5.208981, 5.064252, 15.431904], [5.206703, 2.775117, 16.277725], [6.941865, 4.303165, 16.965559], [3.462835, 2.023307, 17.80595], [5.232278, 2.061016, 0.879365], [6.969384, 3.626082, 1.388217], [6.964769, 1.229174, 2.489594], [5.22063, 2.019452, 4.111726], [5.218133, 7.467567, 3.568542], [3.470024, 8.223593, 12.909448], [5.306255, 2.031584, 11.797736], [6.952443, 3.596566, 11.185998], [6.953352, 1.205364, 10.343516], [5.217482, 2.78923, 9.563706], [5.21483, 8.226071, 8.802078], [6.955543, 2.002943, 8.048011], [5.216043, 3.56682, 7.259807], [5.218132, 1.232972, 6.48465], [6.95748, 2.777601, 5.7551], [6.958414, 0.477055, 4.94882], [6.943732, 5.867135, 14.010785], [1.671438, 7.410863, 14.677535], [6.943036, 8.971729, 15.482559], [6.942496, 6.644021, 16.287182], [1.726153, 8.19763, 16.983506], [5.197092, 5.891513, 17.773302], [6.968502, 5.947937, 0.877867], [1.75281, 7.510578, 1.404493], [1.750023, 5.118, 2.483098], [6.959139, 5.906138, 4.11641], [6.958476, 3.582043, 3.554946], [5.221358, 4.332323, 12.909158], [6.952586, 5.878893, 11.818385], [1.681338, 7.427018, 11.124064], [1.733189, 5.077632, 10.391315], [6.954284, 6.655257, 9.549511], [6.955165, 4.330405, 8.816878], [1.743299, 5.884122, 8.066947], [6.956329, 7.452421, 7.259126], [6.956919, 5.120159, 6.495668], [1.74099, 6.660521, 5.766046], [1.740446, 4.367604, 4.945531]]}, "relaxed_by_dft_angstrom": {"symbols": ["Ni", "Ni", "Ni", "Ni", "Ni", "Ni", "Ni", "Ni", "Ni", "Ni", "Ni", "Ni", "Ni", "Ni", "Ni", "Ni", "Ni", "Ni", "Ni", "Ni", "Ni", "Ni", "Ni", "Ni", "Ni", "Ni", "Ni", "Ni", "Ni", "Ni", "Ni", "Ni", "Ni", "Ni", "Ni", "Ni", "Ni", "Ni", "Ni", "Ni", "Ni", "Ni", "Ni", "Ni", "Ni", "Ni", "Ni", "Ni", "Ni", "Ni", "Ni", "Ni", "Ni", "Ni", "Ni", "Pb", "Ni", "Ni", "Ni", "Ni", "Ni", "Ni", "Ni", "Ni", "Ni", "Ni", "Ni", "Ni", "Ni", "Ni", "Ni", "Ni", "Ni", "Ni", "Ni", "Ni", "Ni", "Ni", "Ni", "Ni", "Ni", "Ni", "Ni", "Ni", "Ni", "Ni", "Ni", "Ni"], "cell": [[6.9568, 0.0, 0.0], [0.0, 7.777939, 0.0], [-0.028987, 1.490772, 17.769768]], "positions": [[1.637533, 2.022002, 14.037409], [3.465627, 3.505017, 14.575714], [1.721835, 5.066509, 15.432626], [1.722652, 2.776657, 16.277635], [3.463234, 4.305602, 16.943935], [6.940612, 2.011018, 17.794417], [1.749856, 2.058612, 0.879071], [3.490695, 3.611307, 1.385669], [3.485923, 1.2283, 2.487504], [1.742334, 2.021492, 4.111414], [1.741548, 7.468993, 3.567006], [6.94821, 8.220527, 12.911328], [1.641393, 2.033808, 11.799846], [3.474208, 3.517255, 11.225553], [3.475539, 1.239669, 10.335221], [1.736087, 2.79047, 9.564505], [1.739485, 8.227737, 8.804864], [3.477334, 2.008686, 8.040677], [1.740097, 3.567915, 7.259653], [1.739226, 1.233496, 6.485699], [3.479396, 2.778404, 5.752838], [3.480272, 0.479635, 4.948442], [3.465357, 5.792883, 14.037317], [5.263943, 7.402876, 14.681704], [3.464144, 9.008046, 15.493292], [3.463689, 6.661176, 16.256948], [5.200102, 8.198367, 16.980247], [1.727468, 5.891624, 17.774794], [3.490012, 5.943418, 0.869742], [5.229347, 7.506622, 1.403221], [5.221065, 5.115448, 2.482951], [3.481364, 5.908249, 4.118808], [3.480954, 3.585731, 3.555224], [1.712738, 4.336292, 12.910005], [3.474349, 5.797285, 11.795002], [5.270293, 7.419418, 11.121619], [5.21678, 5.078261, 10.391371], [3.476006, 6.675688, 9.580851], [3.47659, 4.33112, 8.836928], [5.211283, 5.885549, 8.066768], [3.478082, 7.453122, 7.265332], [3.478675, 5.118819, 6.497171], [5.216966, 6.662309, 5.764513], [5.220849, 4.36983, 4.944109], [5.293817, 2.022817, 14.037317], [6.944209, 3.573497, 14.612081], [5.207498, 5.066208, 15.432519], [5.204573, 2.776546, 16.277629], [6.941611, 4.305715, 16.962876], [3.462145, 2.019272, 17.803522], [5.230133, 2.058616, 0.878852], [6.968916, 3.619354, 1.389313], [6.964221, 1.228674, 2.487372], [5.220623, 2.021469, 4.111547], [5.220107, 7.468931, 3.567004], [3.469851, 8.223815, 12.910497], [5.306772, 2.033014, 11.799764], [6.952444, 3.587773, 11.185436], [6.953532, 1.205377, 10.344923], [5.216077, 2.79055, 9.564526], [5.213948, 8.227639, 8.804926], [6.955719, 2.004325, 8.050522], [5.216166, 3.567889, 7.259659], [5.218363, 1.233453, 6.485775], [6.957751, 2.778317, 5.755928], [6.958663, 0.479542, 4.948292], [6.94385, 5.864414, 14.012254], [1.667037, 7.40317, 14.681057], [6.943004, 8.972782, 15.483335], [6.942162, 6.647838, 16.287368], [1.726094, 8.198264, 16.980255], [5.197128, 5.891747, 17.774716], [6.968395, 5.945269, 0.87929], [1.75177, 7.506584, 1.403227], [1.750632, 5.115396, 2.482859], [6.959839, 5.908747, 4.113809], [6.959274, 3.58303, 3.555855], [5.226896, 4.336241, 12.909643], [6.952751, 5.876035, 11.818335], [1.678412, 7.41917, 11.120922], [1.733255, 5.077954, 10.391428], [6.954325, 6.6594, 9.55093], [6.954998, 4.333551, 8.818282], [1.743105, 5.885574, 8.066823], [6.956528, 7.454365, 7.25905], [6.957157, 5.120699, 6.494644], [1.741622, 6.662313, 5.764487], [1.739708, 4.36977, 4.944054]]}}, {"cell": "Σ5(210) tilt boundary with one Pb", "site": "in place of one Ni, 0.4 Å from site 2, 12 neighbours at 2.52–3.00 Å and the next at 3.23", "energy_from_the_grain_eV": -0.998, "dft_version": "0.2.0", "k_mesh": [5, 4, 2], "energy_eV": -520450.2597307262, "stress_GPa": [[-0.1545, 0.0044, -0.1336], [0.0044, 0.793, 0.2446], [-0.1336, 0.2446, -2.6375]], "total_site_moment_bohr_magnetons": 69.36, "start_made_by": "relaxation in the learned potential PET-OMat", "start_angstrom": {"symbols": ["Ni", "Pb", "Ni", "Ni", "Ni", "Ni", "Ni", "Ni", "Ni", "Ni", "Ni", "Ni", "Ni", "Ni", "Ni", "Ni", "Ni", "Ni", "Ni", "Ni", "Ni", "Ni", "Ni", "Ni", "Ni", "Ni", "Ni", "Ni", "Ni", "Ni", "Ni", "Ni", "Ni", "Ni", "Ni", "Ni", "Ni", "Ni", "Ni", "Ni", "Ni", "Ni", "Ni", "Ni", "Ni", "Ni", "Ni", "Ni", "Ni", "Ni", "Ni", "Ni", "Ni", "Ni", "Ni", "Ni", "Ni", "Ni", "Ni", "Ni", "Ni", "Ni", "Ni", "Ni", "Ni", "Ni", "Ni", "Ni", "Ni", "Ni", "Ni", "Ni", "Ni", "Ni", "Ni", "Ni", "Ni", "Ni", "Ni", "Ni", "Ni", "Ni", "Ni", "Ni", "Ni", "Ni", "Ni", "Ni"], "cell": [[6.9568, 0.0, 0.0], [0.0, 7.777939, 0.0], [-0.028987, 1.490772, 17.769768]], "positions": [[1.535059, 1.826272, 14.006864], [3.468649, 3.438767, 14.181622], [1.713959, 5.069357, 15.448232], [1.701811, 2.704013, 16.264164], [3.462806, 4.245065, 16.959285], [6.940355, 1.950756, 17.81671], [1.754359, 1.997703, 0.854512], [3.490106, 3.546948, 1.408379], [3.485251, 1.21471, 2.489394], [1.743652, 2.041169, 4.124804], [1.740478, 7.496416, 3.572773], [6.948156, 8.141652, 12.861781], [1.724148, 2.040337, 11.819125], [3.475185, 3.600846, 11.202371], [3.475782, 1.252594, 10.41316], [1.743181, 2.826965, 9.584188], [1.741055, 8.2639, 8.848427], [3.477529, 2.035055, 8.078718], [1.740246, 3.598843, 7.277372], [1.739516, 1.263203, 6.511873], [3.479374, 2.803437, 5.77415], [3.480201, 0.503763, 4.96308], [3.462775, 5.997866, 14.003341], [5.244026, 7.375418, 14.605723], [3.464127, 8.855353, 15.406174], [3.463079, 6.588908, 16.283214], [5.180648, 8.127022, 16.97623], [1.724954, 5.832736, 17.794926], [3.489485, 5.882413, 0.887178], [5.218959, 7.451753, 1.404428], [5.228344, 5.100234, 2.496894], [3.481337, 5.931792, 4.120169], [3.480508, 3.608702, 3.574991], [1.553173, 4.438012, 12.798686], [3.475489, 5.900652, 11.814127], [5.188438, 7.486611, 11.225222], [5.214847, 5.14298, 10.377807], [3.47624, 6.72065, 9.588277], [3.47696, 4.377931, 8.832202], [5.215576, 5.930064, 8.06926], [3.478335, 7.489091, 7.281428], [3.478994, 5.154023, 6.504538], [5.218896, 6.695004, 5.77098], [5.220211, 4.393231, 4.962026], [5.395997, 1.82242, 14.006671], [6.94249, 3.532169, 14.60756], [5.213746, 5.070604, 15.447451], [5.22503, 2.703548, 16.263921], [6.940748, 4.252451, 16.961105], [3.462178, 1.945611, 17.759208], [5.224756, 1.997493, 0.854384], [6.968446, 3.554907, 1.403989], [6.963665, 1.218537, 2.494797], [5.218738, 2.041257, 4.124919], [5.220453, 7.49678, 3.57289], [3.471005, 8.260506, 12.905818], [5.226191, 2.040221, 11.818336], [6.953325, 3.586715, 11.142609], [6.954456, 1.227978, 10.406665], [5.209711, 2.826891, 9.583729], [5.213144, 8.26378, 8.848361], [6.956024, 2.035473, 8.084269], [5.216452, 3.598942, 7.277326], [5.21833, 1.263188, 6.511886], [6.957827, 2.803008, 5.777135], [6.958746, 0.505903, 4.961365], [6.94382, 5.849874, 14.01302], [1.685324, 7.377406, 14.606684], [6.942562, 8.888722, 15.547958], [6.941864, 6.602824, 16.284575], [1.745002, 8.1271, 16.97664], [5.199076, 5.83268, 17.794703], [6.967879, 5.890871, 0.876357], [1.761183, 7.45202, 1.404311], [1.742336, 5.100703, 2.497116], [6.959568, 5.930867, 4.121033], [6.958908, 3.603378, 3.575458], [5.388042, 4.435862, 12.795117], [6.952414, 5.962425, 11.779089], [1.76074, 7.486427, 11.226018], [1.73689, 5.142822, 10.37909], [6.955004, 6.723624, 9.574114], [6.955708, 4.377473, 8.823236], [1.739623, 5.929923, 8.069463], [6.956799, 7.491914, 7.277723], [6.957353, 5.154646, 6.503885], [1.740021, 6.69494, 5.771061], [1.74041, 4.393263, 4.962015]]}, "relaxed_by_dft_angstrom": {"symbols": ["Ni", "Pb", "Ni", "Ni", "Ni", "Ni", "Ni", "Ni", "Ni", "Ni", "Ni", "Ni", "Ni", "Ni", "Ni", "Ni", "Ni", "Ni", "Ni", "Ni", "Ni", "Ni", "Ni", "Ni", "Ni", "Ni", "Ni", "Ni", "Ni", "Ni", "Ni", "Ni", "Ni", "Ni", "Ni", "Ni", "Ni", "Ni", "Ni", "Ni", "Ni", "Ni", "Ni", "Ni", "Ni", "Ni", "Ni", "Ni", "Ni", "Ni", "Ni", "Ni", "Ni", "Ni", "Ni", "Ni", "Ni", "Ni", "Ni", "Ni", "Ni", "Ni", "Ni", "Ni", "Ni", "Ni", "Ni", "Ni", "Ni", "Ni", "Ni", "Ni", "Ni", "Ni", "Ni", "Ni", "Ni", "Ni", "Ni", "Ni", "Ni", "Ni", "Ni", "Ni", "Ni", "Ni", "Ni", "Ni"], "cell": [[6.9568, 0.0, 0.0], [0.0, 7.777939, 0.0], [-0.028987, 1.490772, 17.769768]], "positions": [[1.541841, 1.82886, 14.008796], [3.467658, 3.442542, 14.193123], [1.709159, 5.072612, 15.44852], [1.698095, 2.704075, 16.270744], [3.46266, 4.246928, 16.958337], [6.940205, 1.951986, 17.813435], [1.75332, 2.002892, 0.858412], [3.490302, 3.553197, 1.406196], [3.485627, 1.213653, 2.487403], [1.74285, 2.037155, 4.124396], [1.741295, 7.492144, 3.570823], [6.947797, 8.145748, 12.867632], [1.723971, 2.036759, 11.821992], [3.474753, 3.596102, 11.201432], [3.475123, 1.252868, 10.413463], [1.74238, 2.827714, 9.586532], [1.740072, 8.264346, 8.850103], [3.477391, 2.033987, 8.079796], [1.739788, 3.598124, 7.279484], [1.739888, 1.26209, 6.511672], [3.479484, 2.803115, 5.77528], [3.480437, 0.502118, 4.960757], [3.463795, 6.014817, 13.999202], [5.248365, 7.375764, 14.598321], [3.464147, 8.852916, 15.412564], [3.463085, 6.588517, 16.282407], [5.182784, 8.127225, 16.971676], [1.722877, 5.835565, 17.794606], [3.489659, 5.888817, 0.884423], [5.219075, 7.45229, 1.401435], [5.226789, 5.097619, 2.495053], [3.481452, 5.926541, 4.118856], [3.481093, 3.599463, 3.573367], [1.557916, 4.444075, 12.789276], [3.475086, 5.907324, 11.813831], [5.189105, 7.483062, 11.227141], [5.215148, 5.1402, 10.38354], [3.476063, 6.718789, 9.586901], [3.476742, 4.377874, 8.836263], [5.215926, 5.928759, 8.070978], [3.478305, 7.488206, 7.280484], [3.478941, 5.152654, 6.505252], [5.219015, 6.694029, 5.770152], [5.21951, 4.391222, 4.960815], [5.389945, 1.826899, 14.008406], [6.943551, 3.525934, 14.597345], [5.219008, 5.073229, 15.448169], [5.228298, 2.703905, 16.270306], [6.940941, 4.256513, 16.959162], [3.461942, 1.952127, 17.761249], [5.226032, 2.002869, 0.858219], [6.968639, 3.555556, 1.401606], [6.963685, 1.212279, 2.493195], [5.220077, 2.037155, 4.12445], [5.220857, 7.492035, 3.570795], [3.471186, 8.263062, 12.899796], [5.225907, 2.036304, 11.820982], [6.95309, 3.58465, 11.157108], [6.954101, 1.229653, 10.410226], [5.21015, 2.827614, 9.586132], [5.213651, 8.26441, 8.849987], [6.955894, 2.034814, 8.084264], [5.216799, 3.598176, 7.27944], [5.217959, 1.262105, 6.511703], [6.957857, 2.802398, 5.776349], [6.958815, 0.504003, 4.959999], [6.943761, 5.843516, 14.014521], [1.681483, 7.376435, 14.598917], [6.942895, 8.892049, 15.539937], [6.941664, 6.60899, 16.280905], [1.74288, 8.127156, 16.971964], [5.200829, 5.835729, 17.794544], [6.968036, 5.893286, 0.876649], [1.761474, 7.452261, 1.401561], [1.744201, 5.097601, 2.495092], [6.959927, 5.926668, 4.120357], [6.959515, 3.600203, 3.573633], [5.383086, 4.440957, 12.786231], [6.951919, 5.962293, 11.779593], [1.759133, 7.482872, 11.228285], [1.735459, 5.140382, 10.384571], [6.954783, 6.726147, 9.57594], [6.955401, 4.376137, 8.829472], [1.739018, 5.928654, 8.071128], [6.95674, 7.49074, 7.277954], [6.957328, 5.152657, 6.505749], [1.739988, 6.694013, 5.770216], [1.741364, 4.391186, 4.960889]]}}, {"cell": "clean Σ9(221) tilt boundary", "dft_version": "0.2.0", "k_mesh": [5, 5, 2], "energy_eV": -561138.5082560682, "stress_GPa": [[1.4584, -0.0, 0.0], [-0.0, -0.1694, -0.0], [0.0, -0.0, -0.5328]], "total_site_moment_bohr_magnetons": 76.3, "start_made_by": "relaxation in the learned potential PET-OMat", "start_angstrom": {"symbols": ["Ni", "Ni", "Ni", "Ni", "Ni", "Ni", "Ni", "Ni", "Ni", "Ni", "Ni", "Ni", "Ni", "Ni", "Ni", "Ni", "Ni", "Ni", "Ni", "Ni", "Ni", "Ni", "Ni", "Ni", "Ni", "Ni", "Ni", "Ni", "Ni", "Ni", "Ni", "Ni", "Ni", "Ni", "Ni", "Ni", "Ni", "Ni", "Ni", "Ni", "Ni", "Ni", "Ni", "Ni", "Ni", "Ni", "Ni", "Ni", "Ni", "Ni", "Ni", "Ni", "Ni", "Ni", "Ni", "Ni", "Ni", "Ni", "Ni", "Ni", "Ni", "Ni", "Ni", "Ni", "Ni", "Ni", "Ni", "Ni", "Ni", "Ni", "Ni", "Ni", "Ni", "Ni", "Ni", "Ni", "Ni", "Ni", "Ni", "Ni", "Ni", "Ni", "Ni", "Ni", "Ni", "Ni", "Ni", "Ni", "Ni", "Ni", "Ni", "Ni", "Ni", "Ni", "Ni", "Ni"], "cell": [[7.378801, -0.0, -0.0], [0.0, 7.378801, -0.0], [0.0, 0.0, 19.057389]], "positions": [[3.07473, 4.954453, 14.376013], [4.304531, 1.265053, 15.427289], [3.07473, 3.251976, 15.909833], [4.304531, 5.379614, 16.408877], [3.07473, 7.372618, 17.054974], [4.304531, 2.057032, 17.678856], [3.07473, 4.133414, 18.191449], [4.304531, 6.157367, 18.790021], [0.61513, 0.814702, 0.331964], [1.84493, 2.904012, 0.885254], [0.61513, 4.940148, 1.484586], [1.84493, 6.964101, 2.083158], [0.61513, 1.661682, 2.595752], [1.84493, 3.724896, 3.219634], [0.61513, 5.717901, 3.86573], [1.84493, 0.466738, 4.364774], [1.84493, 6.941376, 13.893469], [3.07473, 1.690213, 13.394425], [1.84493, 3.683218, 12.748328], [3.07473, 5.746432, 12.124446], [1.84493, 0.444014, 11.611853], [3.07473, 2.467966, 11.013281], [1.84493, 4.504102, 10.413949], [3.07473, 6.593412, 9.860659], [1.84493, 1.250748, 9.261327], [3.07473, 3.2747, 8.662755], [1.84493, 5.351082, 8.150161], [3.07473, 0.035496, 7.526279], [1.84493, 2.0285, 6.880183], [3.07473, 4.156139, 6.381139], [1.84493, 6.143061, 5.898594], [3.07473, 2.453661, 4.847318], [5.534331, 4.954453, 14.376013], [6.764131, 1.265053, 15.427289], [5.534331, 3.251976, 15.909833], [6.764131, 5.379614, 16.408877], [5.534331, 7.372618, 17.054974], [6.764131, 2.057032, 17.678856], [5.534331, 4.133414, 18.191449], [6.764131, 6.157367, 18.790021], [3.07473, 0.814702, 0.331964], [4.304531, 2.904012, 0.885254], [3.07473, 4.940148, 1.484586], [4.304531, 6.964101, 2.083158], [3.07473, 1.661682, 2.595752], [4.304531, 3.724896, 3.219634], [3.07473, 5.717901, 3.86573], [4.304531, 0.466738, 4.364774], [4.304531, 6.941376, 13.893469], [5.534331, 1.690213, 13.394425], [4.304531, 3.683218, 12.748328], [5.534331, 5.746432, 12.124446], [4.304531, 0.444014, 11.611853], [5.534331, 2.467966, 11.013281], [4.304531, 4.504102, 10.413949], [5.534331, 6.593412, 9.860659], [4.304531, 1.250748, 9.261327], [5.534331, 3.2747, 8.662755], [4.304531, 5.351082, 8.150161], [5.534331, 0.035496, 7.526279], [4.304531, 2.0285, 6.880183], [5.534331, 4.156139, 6.381139], [4.304531, 6.143061, 5.898594], [5.534331, 2.453661, 4.847318], [0.61513, 4.954453, 14.376013], [1.84493, 1.265053, 15.427289], [0.61513, 3.251976, 15.909833], [1.84493, 5.379614, 16.408877], [0.61513, 7.372618, 17.054974], [1.84493, 2.057032, 17.678856], [0.61513, 4.133414, 18.191449], [1.84493, 6.157367, 18.790021], [5.534331, 0.814702, 0.331964], [6.764131, 2.904012, 0.885254], [5.534331, 4.940148, 1.484586], [6.764131, 6.964101, 2.083158], [5.534331, 1.661682, 2.595752], [6.764131, 3.724896, 3.219634], [5.534331, 5.717901, 3.86573], [6.764131, 0.466738, 4.364774], [6.764131, 6.941376, 13.893469], [0.61513, 1.690213, 13.394425], [6.764131, 3.683218, 12.748328], [0.61513, 5.746432, 12.124446], [6.764131, 0.444014, 11.611853], [0.61513, 2.467966, 11.013281], [6.764131, 4.504102, 10.413949], [0.61513, 6.593412, 9.860659], [6.764131, 1.250748, 9.261327], [0.61513, 3.2747, 8.662755], [6.764131, 5.351082, 8.150161], [0.61513, 0.035496, 7.526279], [6.764131, 2.0285, 6.880183], [0.61513, 4.156139, 6.381139], [6.764131, 6.143061, 5.898594], [0.61513, 2.453661, 4.847318]]}, "relaxed_by_dft_angstrom": {"symbols": ["Ni", "Ni", "Ni", "Ni", "Ni", "Ni", "Ni", "Ni", "Ni", "Ni", "Ni", "Ni", "Ni", "Ni", "Ni", "Ni", "Ni", "Ni", "Ni", "Ni", "Ni", "Ni", "Ni", "Ni", "Ni", "Ni", "Ni", "Ni", "Ni", "Ni", "Ni", "Ni", "Ni", "Ni", "Ni", "Ni", "Ni", "Ni", "Ni", "Ni", "Ni", "Ni", "Ni", "Ni", "Ni", "Ni", "Ni", "Ni", "Ni", "Ni", "Ni", "Ni", "Ni", "Ni", "Ni", "Ni", "Ni", "Ni", "Ni", "Ni", "Ni", "Ni", "Ni", "Ni", "Ni", "Ni", "Ni", "Ni", "Ni", "Ni", "Ni", "Ni", "Ni", "Ni", "Ni", "Ni", "Ni", "Ni", "Ni", "Ni", "Ni", "Ni", "Ni", "Ni", "Ni", "Ni", "Ni", "Ni", "Ni", "Ni", "Ni", "Ni", "Ni", "Ni", "Ni", "Ni"], "cell": [[7.378801, 0.0, 0.0], [0.0, 7.378801, 0.0], [0.0, 0.0, 19.057389]], "positions": [[3.07473, 4.957067, 14.374823], [4.304531, 1.267666, 15.428479], [3.07473, 3.258985, 15.918489], [4.304531, 5.375549, 16.419784], [3.07473, 7.376169, 17.06123], [4.304531, 2.056796, 17.678115], [3.07473, 4.130511, 18.196071], [4.304531, 6.160526, 18.795124], [0.61513, 0.817953, 0.330651], [1.84493, 2.90076, 0.886568], [0.61513, 4.936989, 1.479484], [1.84493, 6.967003, 2.078536], [0.61513, 1.661918, 2.596492], [1.84493, 3.721346, 3.213377], [0.61513, 5.721965, 3.854824], [1.84493, 0.459728, 4.356119], [1.84493, 6.948386, 13.884813], [3.07473, 1.686149, 13.383518], [1.84493, 3.686769, 12.742072], [3.07473, 5.746197, 12.125187], [1.84493, 0.441111, 11.607231], [3.07473, 2.471125, 11.008178], [1.84493, 4.507354, 10.415262], [3.07473, 6.590161, 9.859345], [1.84493, 1.247589, 9.266429], [3.07473, 3.277603, 8.667377], [1.84493, 5.351318, 8.149421], [3.07473, 0.031945, 7.532536], [1.84493, 2.032565, 6.891089], [3.07473, 4.149129, 6.389794], [1.84493, 6.140448, 5.899784], [3.07473, 2.451047, 4.846129], [5.534331, 4.957067, 14.374823], [6.764131, 1.267666, 15.428479], [5.534331, 3.258985, 15.918489], [6.764131, 5.375549, 16.419784], [5.534331, 7.376169, 17.06123], [6.764131, 2.056796, 17.678115], [5.534331, 4.130511, 18.196071], [6.764131, 6.160526, 18.795124], [3.07473, 0.817953, 0.330651], [4.304531, 2.90076, 0.886568], [3.07473, 4.936989, 1.479484], [4.304531, 6.967003, 2.078536], [3.07473, 1.661918, 2.596492], [4.304531, 3.721346, 3.213377], [3.07473, 5.721965, 3.854824], [4.304531, 0.459728, 4.356119], [4.304531, 6.948386, 13.884813], [5.534331, 1.686149, 13.383518], [4.304531, 3.686769, 12.742072], [5.534331, 5.746197, 12.125187], [4.304531, 0.441111, 11.607231], [5.534331, 2.471125, 11.008178], [4.304531, 4.507354, 10.415262], [5.534331, 6.590161, 9.859345], [4.304531, 1.247589, 9.266429], [5.534331, 3.277603, 8.667377], [4.304531, 5.351318, 8.149421], [5.534331, 0.031945, 7.532536], [4.304531, 2.032565, 6.891089], [5.534331, 4.149129, 6.389794], [4.304531, 6.140448, 5.899784], [5.534331, 2.451047, 4.846129], [0.61513, 4.957067, 14.374823], [1.84493, 1.267666, 15.428479], [0.61513, 3.258985, 15.918489], [1.84493, 5.375549, 16.419784], [0.61513, 7.376169, 17.06123], [1.84493, 2.056796, 17.678115], [0.61513, 4.130511, 18.196071], [1.84493, 6.160526, 18.795124], [5.534331, 0.817953, 0.330651], [6.764131, 2.90076, 0.886568], [5.534331, 4.936989, 1.479484], [6.764131, 6.967003, 2.078536], [5.534331, 1.661918, 2.596492], [6.764131, 3.721346, 3.213377], [5.534331, 5.721965, 3.854824], [6.764131, 0.459728, 4.356119], [6.764131, 6.948386, 13.884813], [0.61513, 1.686149, 13.383518], [6.764131, 3.686769, 12.742072], [0.61513, 5.746197, 12.125187], [6.764131, 0.441111, 11.607231], [0.61513, 2.471125, 11.008178], [6.764131, 4.507354, 10.415262], [0.61513, 6.590161, 9.859345], [6.764131, 1.247589, 9.266429], [0.61513, 3.277603, 8.667377], [6.764131, 5.351318, 8.149421], [0.61513, 0.031945, 7.532536], [6.764131, 2.032565, 6.891089], [0.61513, 4.149129, 6.389794], [6.764131, 6.140448, 5.899784], [0.61513, 2.451047, 4.846129]]}}, {"cell": "Σ9(221) tilt boundary with one Pb", "site": "in place of one Ni, 0.3 Å from site 2, with like sites only 2.46 Å apart, 11 neighbours at 2.42–2.80 Å and the next at 3.18", "energy_from_the_grain_eV": -0.785, "dft_version": "0.2.0", "k_mesh": [5, 5, 2], "energy_eV": -567213.0648560004, "stress_GPa": [[-0.5668, -0.0, -0.0], [-0.0, -2.2966, 0.3212], [-0.0, 0.3212, -2.9572]], "total_site_moment_bohr_magnetons": 74.04, "start_made_by": "relaxation in the learned potential PET-OMat", "start_angstrom": {"symbols": ["Ni", "Ni", "Ni", "Ni", "Ni", "Ni", "Ni", "Ni", "Ni", "Ni", "Ni", "Ni", "Ni", "Ni", "Ni", "Ni", "Ni", "Ni", "Ni", "Ni", "Ni", "Ni", "Ni", "Ni", "Ni", "Ni", "Ni", "Ni", "Ni", "Ni", "Ni", "Ni", "Ni", "Ni", "Ni", "Ni", "Ni", "Ni", "Ni", "Ni", "Ni", "Ni", "Ni", "Ni", "Ni", "Ni", "Ni", "Ni", "Ni", "Ni", "Ni", "Ni", "Ni", "Ni", "Ni", "Ni", "Ni", "Ni", "Ni", "Ni", "Ni", "Ni", "Ni", "Ni", "Ni", "Ni", "Pb", "Ni", "Ni", "Ni", "Ni", "Ni", "Ni", "Ni", "Ni", "Ni", "Ni", "Ni", "Ni", "Ni", "Ni", "Ni", "Ni", "Ni", "Ni", "Ni", "Ni", "Ni", "Ni", "Ni", "Ni", "Ni", "Ni", "Ni", "Ni", "Ni"], "cell": [[7.378801, 0.0, 0.0], [0.0, 7.378801, 0.0], [0.0, 0.0, 19.057389]], "positions": [[3.075613, 5.01357, 14.386638], [4.305475, 1.177411, 15.485782], [3.143472, 3.221169, 15.918572], [4.305475, 5.354089, 16.457059], [3.100768, 7.342801, 17.181121], [4.305475, 2.031281, 17.724902], [3.073182, 4.104184, 18.216467], [4.305475, 6.109716, 18.868311], [0.616074, 0.800853, 0.378901], [1.845074, 2.886428, 0.915237], [0.616074, 4.913505, 1.535438], [1.84507, 6.946551, 2.121264], [0.616074, 1.651108, 2.621261], [1.84637, 3.700339, 3.251613], [0.616074, 5.699174, 3.887267], [1.845747, 0.452712, 4.369711], [1.889559, 7.01137, 13.693784], [3.082199, 1.753039, 13.421397], [1.837979, 3.747287, 12.737311], [3.086886, 5.761399, 12.078459], [1.854888, 0.495097, 11.525881], [3.075192, 2.521099, 11.013938], [1.848323, 4.538005, 10.382837], [3.08078, 6.621536, 9.831461], [1.847507, 1.292028, 9.243522], [3.076723, 3.309231, 8.655355], [1.847911, 5.374839, 8.129294], [3.077331, 0.063978, 7.524711], [1.846611, 2.065237, 6.898806], [3.076711, 4.165793, 6.36789], [1.847687, 6.157046, 5.909188], [3.077721, 2.429328, 4.869844], [5.535336, 5.01357, 14.386638], [6.695875, 1.001036, 15.460219], [5.467478, 3.221169, 15.918572], [6.737551, 5.422163, 16.458523], [5.510181, 7.342801, 17.181121], [6.745309, 2.014271, 17.725872], [5.537768, 4.104184, 18.216467], [6.763939, 6.124615, 18.863883], [3.080451, 0.791919, 0.394791], [4.305475, 2.88642, 0.918174], [3.073068, 4.907159, 1.526561], [4.305475, 6.94274, 2.122094], [3.075738, 1.652126, 2.626259], [4.305475, 3.702513, 3.2503], [3.076165, 5.699618, 3.887318], [4.305475, 0.450176, 4.370997], [4.305475, 6.986504, 13.834253], [5.52875, 1.753039, 13.421397], [4.305475, 3.735947, 12.74798], [5.524063, 5.761399, 12.078459], [4.305475, 0.487778, 11.600091], [5.535758, 2.521099, 11.013938], [4.305475, 4.530933, 10.390591], [5.530169, 6.621536, 9.831461], [4.305475, 1.287568, 9.271824], [5.534226, 3.309231, 8.655355], [4.305475, 5.372477, 8.135459], [5.533618, 0.063978, 7.524711], [4.305475, 2.061632, 6.907695], [5.534238, 4.165793, 6.36789], [4.305475, 6.156484, 5.912999], [5.533228, 2.429328, 4.869844], [0.616074, 5.228623, 14.330016], [1.915074, 1.001036, 15.460219], [0.616074, 3.174792, 15.607581], [1.873398, 5.422163, 16.458523], [0.616074, 7.34783, 17.168077], [1.865641, 2.014271, 17.725872], [0.616074, 4.116751, 18.23577], [1.84701, 6.124615, 18.863883], [5.530499, 0.791919, 0.394791], [6.765875, 2.886428, 0.915237], [5.537882, 4.907159, 1.526561], [6.765879, 6.946551, 2.121264], [5.535211, 1.652126, 2.626259], [6.76458, 3.700339, 3.251613], [5.534784, 5.699618, 3.887318], [6.765203, 0.452712, 4.369711], [6.72139, 7.01137, 13.693784], [0.616074, 1.665478, 13.322563], [6.77297, 3.747287, 12.737311], [0.616074, 5.78787, 12.033494], [6.756061, 0.495097, 11.525881], [0.616074, 2.524575, 10.990326], [6.762626, 4.538005, 10.382837], [0.616074, 6.627748, 9.804411], [6.763442, 1.292028, 9.243522], [0.616074, 3.313982, 8.649254], [6.763039, 5.374839, 8.129294], [0.616074, 0.067059, 7.50985], [6.764338, 2.065237, 6.898806], [0.616074, 4.16774, 6.362641], [6.763262, 6.157046, 5.909188], [0.616074, 2.428838, 4.866951]]}, "relaxed_by_dft_angstrom": {"symbols": ["Ni", "Ni", "Ni", "Ni", "Ni", "Ni", "Ni", "Ni", "Ni", "Ni", "Ni", "Ni", "Ni", "Ni", "Ni", "Ni", "Ni", "Ni", "Ni", "Ni", "Ni", "Ni", "Ni", "Ni", "Ni", "Ni", "Ni", "Ni", "Ni", "Ni", "Ni", "Ni", "Ni", "Ni", "Ni", "Ni", "Ni", "Ni", "Ni", "Ni", "Ni", "Ni", "Ni", "Ni", "Ni", "Ni", "Ni", "Ni", "Ni", "Ni", "Ni", "Ni", "Ni", "Ni", "Ni", "Ni", "Ni", "Ni", "Ni", "Ni", "Ni", "Ni", "Ni", "Ni", "Ni", "Ni", "Pb", "Ni", "Ni", "Ni", "Ni", "Ni", "Ni", "Ni", "Ni", "Ni", "Ni", "Ni", "Ni", "Ni", "Ni", "Ni", "Ni", "Ni", "Ni", "Ni", "Ni", "Ni", "Ni", "Ni", "Ni", "Ni", "Ni", "Ni", "Ni", "Ni"], "cell": [[7.378801, 0.0, 0.0], [0.0, 7.378801, 0.0], [0.0, 0.0, 19.057389]], "positions": [[3.077853, 5.010906, 14.384364], [4.305475, 1.186781, 15.482825], [3.150283, 3.224208, 15.929213], [4.305475, 5.352742, 16.456962], [3.101793, 7.341008, 17.172739], [4.305475, 2.026376, 17.728433], [3.073015, 4.105626, 18.221088], [4.305475, 6.112937, 18.865229], [0.616074, 0.796216, 0.375692], [1.843637, 2.88297, 0.91749], [0.616074, 4.916232, 1.532494], [1.845011, 6.945457, 2.120867], [0.616074, 1.645772, 2.621025], [1.846127, 3.698394, 3.248211], [0.616074, 5.697027, 3.884967], [1.845842, 0.453427, 4.372826], [1.880809, 7.007686, 13.714123], [3.082648, 1.748976, 13.414941], [1.840994, 3.745721, 12.728765], [3.086096, 5.767389, 12.08171], [1.856057, 0.494124, 11.536582], [3.074768, 2.519312, 11.01028], [1.847577, 4.539834, 10.384044], [3.080309, 6.6253, 9.832144], [1.84805, 1.291101, 9.243144], [3.076854, 3.310301, 8.654615], [1.84756, 5.378819, 8.13207], [3.076994, 0.065092, 7.522169], [1.846484, 2.067719, 6.897798], [3.076477, 4.16825, 6.370482], [1.847624, 6.15642, 5.907883], [3.076768, 2.432254, 4.868736], [5.533096, 5.010906, 14.384364], [6.689321, 1.003969, 15.459258], [5.460667, 3.224208, 15.929213], [6.736431, 5.424916, 16.452943], [5.509156, 7.341008, 17.172739], [6.745741, 2.015218, 17.732284], [5.537934, 4.105626, 18.221088], [6.76253, 6.127485, 18.85858], [3.08111, 0.788962, 0.3926], [4.305475, 2.883172, 0.918786], [3.072464, 4.907225, 1.525044], [4.305475, 6.941154, 2.122423], [3.07543, 1.647808, 2.626587], [4.305475, 3.700571, 3.246598], [3.076344, 5.696699, 3.887708], [4.305475, 0.451518, 4.376054], [4.305475, 6.986221, 13.83946], [5.528302, 1.748976, 13.414941], [4.305475, 3.736941, 12.742943], [5.524853, 5.767389, 12.08171], [4.305475, 0.488538, 11.5953], [5.536181, 2.519312, 11.01028], [4.305475, 4.534253, 10.392323], [5.530641, 6.6253, 9.832144], [4.305475, 1.287575, 9.265493], [5.534095, 3.310301, 8.654615], [4.305475, 5.374846, 8.136705], [5.533955, 0.065092, 7.522169], [4.305475, 2.063504, 6.904644], [5.534472, 4.16825, 6.370482], [4.305475, 6.155842, 5.911775], [5.534181, 2.432254, 4.868736], [0.616074, 5.206911, 14.315394], [1.921628, 1.003969, 15.459258], [0.616074, 3.16565, 15.60918], [1.874518, 5.424916, 16.452943], [0.616074, 7.346863, 17.154636], [1.865208, 2.015218, 17.732284], [0.616074, 4.122672, 18.241054], [1.848419, 6.127485, 18.85858], [5.529839, 0.788962, 0.3926], [6.767313, 2.88297, 0.91749], [5.538485, 4.907225, 1.525044], [6.765939, 6.945457, 2.120867], [5.535519, 1.647808, 2.626587], [6.764822, 3.698394, 3.248211], [5.534605, 5.696699, 3.887708], [6.765108, 0.453427, 4.372826], [6.73014, 7.007686, 13.714123], [0.616074, 1.671027, 13.327884], [6.769955, 3.745721, 12.728765], [0.616074, 5.790981, 12.035132], [6.754892, 0.494124, 11.536582], [0.616074, 2.519452, 10.99068], [6.763373, 4.539834, 10.384044], [0.616074, 6.632182, 9.809539], [6.7629, 1.291101, 9.243144], [0.616074, 3.313771, 8.650407], [6.763389, 5.378819, 8.13207], [0.616074, 0.068766, 7.509405], [6.764466, 2.067719, 6.897798], [0.616074, 4.169947, 6.366017], [6.763325, 6.15642, 5.907883], [0.616074, 2.431949, 4.865732]]}}, {"cell": "Σ9(221) tilt boundary with one Pb", "site": "in place of one Ni, 0.2 Å from site 3, with like sites only 2.46 Å apart, 13 neighbours at 2.52–3.13 Å and the next at 3.60", "energy_from_the_grain_eV": -0.655, "dft_version": "0.2.0", "k_mesh": [5, 5, 2], "energy_eV": -567212.912406629, "stress_GPa": [[-1.0065, -0.0, -0.0], [-0.0, -1.8743, 0.5248], [-0.0, 0.5248, -3.335]], "total_site_moment_bohr_magnetons": 74.06, "start_made_by": "relaxation in the learned potential PET-OMat", "start_angstrom": {"symbols": ["Ni", "Ni", "Ni", "Ni", "Ni", "Ni", "Ni", "Ni", "Ni", "Ni", "Ni", "Ni", "Ni", "Ni", "Ni", "Ni", "Ni", "Ni", "Ni", "Ni", "Ni", "Ni", "Ni", "Ni", "Ni", "Ni", "Ni", "Ni", "Pb", "Ni", "Ni", "Ni", "Ni", "Ni", "Ni", "Ni", "Ni", "Ni", "Ni", "Ni", "Ni", "Ni", "Ni", "Ni", "Ni", "Ni", "Ni", "Ni", "Ni", "Ni", "Ni", "Ni", "Ni", "Ni", "Ni", "Ni", "Ni", "Ni", "Ni", "Ni", "Ni", "Ni", "Ni", "Ni", "Ni", "Ni", "Ni", "Ni", "Ni", "Ni", "Ni", "Ni", "Ni", "Ni", "Ni", "Ni", "Ni", "Ni", "Ni", "Ni", "Ni", "Ni", "Ni", "Ni", "Ni", "Ni", "Ni", "Ni", "Ni", "Ni", "Ni", "Ni", "Ni", "Ni", "Ni", "Ni"], "cell": [[7.378801, 0.0, 0.0], [0.0, 7.378801, 0.0], [0.0, 0.0, 19.057389]], "positions": [[3.076964, 4.937771, 14.392346], [4.307306, 1.300713, 15.42449], [3.077116, 3.276164, 15.935082], [4.306192, 5.411662, 16.407758], [3.075214, 7.407872, 17.038292], [4.307169, 2.082209, 17.671585], [3.076949, 4.167354, 18.178075], [4.304533, 6.203692, 18.767833], [0.614877, 0.848079, 0.305749], [1.845874, 2.941931, 0.852874], [0.615362, 4.988285, 1.437929], [1.845874, 6.994722, 2.039025], [0.61346, 1.703964, 2.543219], [1.845874, 3.781422, 3.143237], [0.616929, 5.757413, 3.86035], [1.845874, 0.500049, 4.258109], [1.845874, 6.926839, 13.948203], [3.077248, 1.649833, 13.393545], [1.845874, 3.649632, 12.783357], [3.07511, 5.707511, 12.17615], [1.845874, 0.389257, 11.670459], [3.078345, 2.432837, 11.054562], [1.845874, 4.455869, 10.464126], [3.077901, 6.518868, 9.931834], [1.845874, 1.177698, 9.384639], [3.097399, 3.250143, 8.726736], [1.845874, 5.282911, 8.191534], [3.138835, -0.11777, 7.675042], [1.845874, 1.853708, 6.780689], [3.09942, 4.229648, 6.374467], [1.845874, 6.217743, 5.912384], [3.142023, 2.576372, 4.727075], [5.535275, 4.944763, 14.386679], [6.763243, 1.300713, 15.42449], [5.535275, 3.278331, 15.929022], [6.764358, 5.411662, 16.407758], [5.535275, 7.408951, 17.045211], [6.763381, 2.082209, 17.671585], [5.535275, 4.169906, 18.174088], [6.766017, 6.203692, 18.767833], [3.076872, 0.848079, 0.305749], [4.309086, 2.941797, 0.854612], [3.076387, 4.988285, 1.437929], [4.302222, 7.005439, 2.069313], [3.078288, 1.703964, 2.543219], [4.32302, 3.799859, 3.133266], [3.07482, 5.757413, 3.86035], [4.305619, 0.509451, 4.343659], [4.305283, 6.930498, 13.932398], [5.535275, 1.647242, 13.386928], [4.307431, 3.651105, 12.782901], [5.535275, 5.717617, 12.161567], [4.304625, 0.397368, 11.640773], [5.535275, 2.432124, 11.045404], [4.313977, 4.466812, 10.470893], [5.535275, 6.545203, 9.896557], [4.308051, 1.209066, 9.318125], [5.535275, 3.223408, 8.699661], [4.325463, 5.275707, 8.19212], [5.535275, -0.010891, 7.597689], [4.370751, 2.001217, 6.874949], [5.535275, 4.157219, 6.406759], [4.325176, 6.191442, 5.907812], [5.535275, 2.52989, 4.799281], [0.614784, 4.937771, 14.392346], [1.845874, 1.305593, 15.425288], [0.614633, 3.276164, 15.935082], [1.845874, 5.40828, 16.408411], [0.616534, 7.407872, 17.038292], [1.845874, 2.083278, 17.670122], [0.6148, 4.167354, 18.178075], [1.845874, 6.19885, 18.763658], [5.535275, 0.848818, 0.320636], [6.761464, 2.941797, 0.854612], [5.535275, 4.998734, 1.429234], [6.768327, 7.005439, 2.069313], [5.535275, 1.704763, 2.573916], [6.74753, 3.799859, 3.133266], [5.535275, 5.774908, 3.84314], [6.764931, 0.509451, 4.343659], [6.765267, 6.930498, 13.932398], [0.614501, 1.649833, 13.393545], [6.763119, 3.651105, 12.782901], [0.616639, 5.707511, 12.17615], [6.765925, 0.397368, 11.640773], [0.613404, 2.432837, 11.054562], [6.756572, 4.466812, 10.470893], [0.613848, 6.518868, 9.931834], [6.762499, 1.209066, 9.318125], [0.594349, 3.250143, 8.726736], [6.745087, 5.275707, 8.19212], [0.552914, -0.11777, 7.675042], [6.699798, 2.001217, 6.874949], [0.592329, 4.229648, 6.374467], [6.745374, 6.191442, 5.907812], [0.549726, 2.576372, 4.727075]]}, "relaxed_by_dft_angstrom": {"symbols": ["Ni", "Ni", "Ni", "Ni", "Ni", "Ni", "Ni", "Ni", "Ni", "Ni", "Ni", "Ni", "Ni", "Ni", "Ni", "Ni", "Ni", "Ni", "Ni", "Ni", "Ni", "Ni", "Ni", "Ni", "Ni", "Ni", "Ni", "Ni", "Pb", "Ni", "Ni", "Ni", "Ni", "Ni", "Ni", "Ni", "Ni", "Ni", "Ni", "Ni", "Ni", "Ni", "Ni", "Ni", "Ni", "Ni", "Ni", "Ni", "Ni", "Ni", "Ni", "Ni", "Ni", "Ni", "Ni", "Ni", "Ni", "Ni", "Ni", "Ni", "Ni", "Ni", "Ni", "Ni", "Ni", "Ni", "Ni", "Ni", "Ni", "Ni", "Ni", "Ni", "Ni", "Ni", "Ni", "Ni", "Ni", "Ni", "Ni", "Ni", "Ni", "Ni", "Ni", "Ni", "Ni", "Ni", "Ni", "Ni", "Ni", "Ni", "Ni", "Ni", "Ni", "Ni", "Ni", "Ni"], "cell": [[7.378801, 0.0, 0.0], [0.0, 7.378801, 0.0], [0.0, 0.0, 19.057389]], "positions": [[3.076935, 4.939487, 14.393258], [4.307793, 1.299708, 15.42519], [3.076736, 3.275534, 15.931706], [4.305942, 5.410903, 16.408765], [3.075026, 7.40811, 17.039331], [4.306932, 2.084222, 17.670755], [3.076809, 4.167112, 18.178739], [4.304929, 6.203302, 18.769116], [0.614859, 0.849219, 0.305625], [1.845874, 2.942124, 0.85488], [0.616033, 4.986828, 1.442107], [1.845874, 6.996913, 2.040538], [0.613929, 1.70431, 2.546485], [1.845874, 3.777898, 3.149309], [0.619545, 5.759702, 3.857012], [1.845874, 0.501988, 4.262752], [1.845874, 6.926082, 13.940934], [3.077193, 1.651484, 13.393712], [1.845874, 3.652544, 12.782021], [3.075594, 5.709297, 12.174586], [1.845874, 0.391517, 11.667144], [3.077507, 2.433604, 11.054183], [1.845874, 4.459413, 10.464714], [3.077661, 6.521729, 9.929923], [1.845874, 1.179638, 9.378944], [3.09592, 3.253733, 8.729529], [1.845874, 5.286586, 8.195637], [3.145973, -0.118562, 7.66839], [1.845874, 1.842324, 6.768947], [3.099741, 4.225246, 6.377677], [1.845874, 6.205697, 5.91581], [3.147715, 2.575389, 4.729827], [5.535275, 4.946513, 14.388325], [6.762757, 1.299708, 15.42519], [5.535275, 3.279152, 15.926703], [6.764608, 5.410903, 16.408765], [5.535275, 7.409099, 17.046606], [6.763618, 2.084222, 17.670755], [5.535275, 4.170188, 18.174724], [6.76562, 6.203302, 18.769116], [3.076889, 0.849219, 0.305625], [4.308735, 2.94224, 0.855397], [3.075716, 4.986828, 1.442107], [4.302785, 7.006085, 2.065594], [3.07782, 1.70431, 2.546485], [4.324691, 3.797409, 3.138027], [3.072204, 5.759702, 3.857012], [4.309555, 0.505562, 4.335939], [4.304771, 6.930818, 13.930501], [5.535275, 1.649798, 13.388833], [4.30713, 3.653602, 12.781979], [5.535275, 5.718503, 12.162396], [4.303773, 0.399681, 11.642102], [5.535275, 2.43197, 11.04501], [4.31414, 4.468812, 10.471013], [5.535275, 6.547823, 9.897581], [4.308747, 1.209047, 9.315955], [5.535275, 3.228793, 8.704513], [4.324766, 5.27602, 8.190434], [5.535275, -0.01419, 7.595893], [4.373939, 2.004665, 6.882843], [5.535275, 4.15549, 6.407462], [4.324263, 6.18533, 5.904268], [5.535275, 2.522396, 4.805192], [0.614813, 4.939487, 14.393258], [1.845874, 1.302101, 15.425391], [0.615013, 3.275534, 15.931706], [1.845874, 5.407858, 16.409127], [0.616722, 7.40811, 17.039331], [1.845874, 2.083954, 17.670363], [0.61494, 4.167112, 18.178739], [1.845874, 6.198177, 18.766234], [5.535275, 0.850395, 0.316946], [6.761814, 2.94224, 0.855397], [5.535275, 4.99545, 1.433276], [6.767765, 7.006085, 2.065594], [5.535275, 1.705553, 2.570374], [6.745859, 3.797409, 3.138027], [5.535275, 5.772528, 3.841253], [6.760994, 0.505562, 4.335939], [6.765779, 6.930818, 13.930501], [0.614555, 1.651484, 13.393712], [6.763419, 3.653602, 12.781979], [0.616154, 5.709297, 12.174586], [6.766776, 0.399681, 11.642102], [0.614242, 2.433604, 11.054183], [6.75641, 4.468812, 10.471013], [0.614088, 6.521729, 9.929923], [6.761802, 1.209047, 9.315955], [0.595829, 3.253733, 8.729529], [6.745784, 5.27602, 8.190434], [0.545776, -0.118562, 7.66839], [6.696611, 2.004665, 6.882843], [0.592008, 4.225246, 6.377677], [6.746287, 6.18533, 5.904268], [0.544033, 2.575389, 4.729827]]}}, {"cell": "Σ9(221) tilt boundary with one Pb", "site": "in place of one Ni, 0.2 Å from site 4, with like sites only 2.46 Å apart, 11 neighbours at 2.50–2.75 Å and the next at 3.26", "energy_from_the_grain_eV": -0.439, "dft_version": "0.2.0", "k_mesh": [5, 5, 2], "energy_eV": -567212.7447846881, "stress_GPa": [[-1.2516, -0.0, -0.0], [-0.0, -3.0358, 0.1127], [-0.0, 0.1127, -2.4123]], "total_site_moment_bohr_magnetons": 73.81, "start_made_by": "relaxation in the learned potential PET-OMat", "start_angstrom": {"symbols": ["Ni", "Ni", "Ni", "Ni", "Ni", "Ni", "Ni", "Ni", "Ni", "Ni", "Ni", "Ni", "Ni", "Ni", "Ni", "Ni", "Ni", "Ni", "Ni", "Ni", "Ni", "Ni", "Ni", "Ni", "Ni", "Ni", "Ni", "Ni", "Ni", "Ni", "Ni", "Ni", "Ni", "Ni", "Ni", "Ni", "Ni", "Ni", "Ni", "Ni", "Ni", "Ni", "Ni", "Ni", "Ni", "Ni", "Ni", "Ni", "Ni", "Ni", "Ni", "Ni", "Ni", "Ni", "Ni", "Ni", "Ni", "Ni", "Ni", "Pb", "Ni", "Ni", "Ni", "Ni", "Ni", "Ni", "Ni", "Ni", "Ni", "Ni", "Ni", "Ni", "Ni", "Ni", "Ni", "Ni", "Ni", "Ni", "Ni", "Ni", "Ni", "Ni", "Ni", "Ni", "Ni", "Ni", "Ni", "Ni", "Ni", "Ni", "Ni", "Ni", "Ni", "Ni", "Ni", "Ni"], "cell": [[7.378801, 0.0, 0.0], [0.0, 7.378801, 0.0], [0.0, 0.0, 19.057389]], "positions": [[3.074108, 4.979291, 14.395277], [4.305215, 1.291157, 15.437063], [3.0754, 3.274238, 15.916678], [4.305213, 5.386976, 16.430717], [3.075834, 7.390307, 17.053089], [4.305425, 2.075307, 17.674264], [3.075774, 4.139757, 18.194166], [4.305657, 6.174336, 18.782006], [0.615821, 0.838781, 0.310866], [1.845874, 2.907386, 0.881859], [0.616125, 4.940729, 1.457576], [1.845874, 6.998681, 2.032833], [0.615592, 1.673369, 2.590965], [1.845874, 3.720131, 3.208028], [0.637244, 5.752249, 3.752426], [1.845874, 0.461178, 4.34952], [1.845874, 6.96079, 13.906886], [3.074415, 1.686331, 13.401035], [1.845874, 3.69513, 12.781584], [3.077967, 5.755115, 12.155543], [1.845874, 0.436667, 11.62448], [3.066667, 2.478316, 11.061103], [1.845874, 4.522626, 10.460887], [3.078103, 6.582219, 9.877653], [1.845874, 1.234893, 9.290427], [3.051854, 3.272556, 8.739757], [1.845874, 5.347911, 8.173774], [3.014356, 0.00764, 7.517827], [1.845874, 2.027116, 6.913836], [3.029861, 4.123306, 6.43337], [1.845874, 6.09305, 5.850632], [3.074486, 2.447691, 4.851649], [5.535275, 4.975208, 14.399795], [6.765335, 1.291157, 15.437063], [5.535275, 3.273514, 15.920901], [6.765337, 5.386976, 16.430717], [5.535275, 7.39099, 17.053588], [6.765125, 2.075307, 17.674264], [5.535275, 4.140026, 18.195933], [6.764893, 6.174336, 18.782006], [3.075928, 0.838781, 0.310866], [4.305914, 2.908967, 0.885662], [3.075624, 4.940729, 1.457576], [4.305712, 6.990407, 2.032935], [3.076157, 1.673369, 2.590965], [4.305732, 3.726657, 3.220139], [3.054505, 5.752249, 3.752426], [4.298816, 0.446843, 4.32523], [4.304922, 6.959363, 13.918774], [5.535275, 1.685403, 13.402559], [4.304903, 3.689907, 12.787358], [5.535275, 5.744653, 12.173281], [4.305125, 0.436371, 11.639058], [5.535275, 2.473086, 11.058158], [4.303459, 4.506396, 10.463979], [5.535275, 6.563644, 9.915296], [4.277228, 1.260642, 9.346838], [5.535275, 3.275785, 8.740171], [4.27388, 5.28667, 8.17535], [5.535275, 0.070467, 7.326572], [4.24233, 2.182883, 6.948695], [5.535275, 4.131465, 6.430187], [4.241324, 5.969822, 5.758083], [5.535275, 2.437214, 4.866564], [0.617641, 4.979291, 14.395277], [1.845874, 1.287322, 15.435092], [0.616349, 3.274238, 15.916678], [1.845874, 5.386645, 16.430346], [0.615915, 7.390307, 17.053089], [1.845874, 2.074916, 17.671384], [0.615975, 4.139757, 18.194166], [1.845874, 6.174237, 18.781913], [5.535275, 0.8392, 0.314119], [6.764635, 2.908967, 0.885662], [5.535275, 4.940302, 1.459354], [6.764838, 6.990407, 2.032935], [5.535275, 1.674403, 2.596938], [6.764817, 3.726657, 3.220139], [5.535275, 5.750293, 3.760616], [6.771734, 0.446843, 4.32523], [6.765627, 6.959363, 13.918774], [0.617333, 1.686331, 13.401035], [6.765647, 3.689907, 12.787358], [0.613782, 5.755115, 12.155543], [6.765425, 0.436371, 11.639058], [0.625082, 2.478316, 11.061103], [6.767091, 4.506396, 10.463979], [0.613646, 6.582219, 9.877653], [6.793322, 1.260642, 9.346838], [0.639894, 3.272556, 8.739757], [6.796669, 5.28667, 8.17535], [0.677393, 0.00764, 7.517827], [6.82822, 2.182883, 6.948695], [0.661888, 4.123306, 6.43337], [6.829226, 5.969822, 5.758083], [0.617263, 2.447691, 4.851649]]}, "relaxed_by_dft_angstrom": {"symbols": ["Ni", "Ni", "Ni", "Ni", "Ni", "Ni", "Ni", "Ni", "Ni", "Ni", "Ni", "Ni", "Ni", "Ni", "Ni", "Ni", "Ni", "Ni", "Ni", "Ni", "Ni", "Ni", "Ni", "Ni", "Ni", "Ni", "Ni", "Ni", "Ni", "Ni", "Ni", "Ni", "Ni", "Ni", "Ni", "Ni", "Ni", "Ni", "Ni", "Ni", "Ni", "Ni", "Ni", "Ni", "Ni", "Ni", "Ni", "Ni", "Ni", "Ni", "Ni", "Ni", "Ni", "Ni", "Ni", "Ni", "Ni", "Ni", "Ni", "Pb", "Ni", "Ni", "Ni", "Ni", "Ni", "Ni", "Ni", "Ni", "Ni", "Ni", "Ni", "Ni", "Ni", "Ni", "Ni", "Ni", "Ni", "Ni", "Ni", "Ni", "Ni", "Ni", "Ni", "Ni", "Ni", "Ni", "Ni", "Ni", "Ni", "Ni", "Ni", "Ni", "Ni", "Ni", "Ni", "Ni"], "cell": [[7.378801, 0.0, 0.0], [0.0, 7.378801, 0.0], [0.0, 0.0, 19.057389]], "positions": [[3.073495, 4.977144, 14.394761], [4.305753, 1.287708, 15.437427], [3.075371, 3.270863, 15.914129], [4.305329, 5.385802, 16.429428], [3.07634, 7.389406, 17.05496], [4.305423, 2.075015, 17.674348], [3.075421, 4.140302, 18.192491], [4.30561, 6.172944, 18.781849], [0.616237, 0.837538, 0.311762], [1.845874, 2.909657, 0.881826], [0.615844, 4.942659, 1.459836], [1.845874, 6.995434, 2.037666], [0.616029, 1.672221, 2.590176], [1.845874, 3.720974, 3.20699], [0.634223, 5.751781, 3.758394], [1.845874, 0.463575, 4.349979], [1.845874, 6.958555, 13.908449], [3.074674, 1.687595, 13.403513], [1.845874, 3.693977, 12.778102], [3.079369, 5.754703, 12.156059], [1.845874, 0.436822, 11.627886], [3.066032, 2.477208, 11.059943], [1.845874, 4.522017, 10.461964], [3.078336, 6.582632, 9.881146], [1.845874, 1.23715, 9.290022], [3.052852, 3.272965, 8.738092], [1.845874, 5.347817, 8.178386], [3.00932, 0.006554, 7.524481], [1.845874, 2.029023, 6.914703], [3.029915, 4.125794, 6.434629], [1.845874, 6.091788, 5.854953], [3.073741, 2.449769, 4.85114], [5.535275, 4.973292, 14.39883], [6.764797, 1.287708, 15.437427], [5.535275, 3.270724, 15.918625], [6.76522, 5.385802, 16.429428], [5.535275, 7.389698, 17.055597], [6.765127, 2.075015, 17.674348], [5.535275, 4.140108, 18.195], [6.764939, 6.172944, 18.781849], [3.075512, 0.837538, 0.311762], [4.305765, 2.910701, 0.884965], [3.075904, 4.942659, 1.459836], [4.306015, 6.988338, 2.035632], [3.075719, 1.672221, 2.590176], [4.304433, 3.724613, 3.218363], [3.057526, 5.751781, 3.758394], [4.299495, 0.45064, 4.322615], [4.305279, 6.957446, 13.916481], [5.535275, 1.68507, 13.401478], [4.305797, 3.690047, 12.785267], [5.535275, 5.743884, 12.171486], [4.30519, 0.438888, 11.639314], [5.535275, 2.472167, 11.054389], [4.303781, 4.504771, 10.461522], [5.535275, 6.565509, 9.916877], [4.27584, 1.261082, 9.345781], [5.535275, 3.277666, 8.735181], [4.273029, 5.286939, 8.179457], [5.535275, 0.077428, 7.316489], [4.237287, 2.182997, 6.941915], [5.535275, 4.136464, 6.422743], [4.23691, 5.973046, 5.760602], [5.535275, 2.444152, 4.862278], [0.618253, 4.977144, 14.394761], [1.845874, 1.284383, 15.436223], [0.616377, 3.270863, 15.914129], [1.845874, 5.386455, 16.427728], [0.615409, 7.389406, 17.05496], [1.845874, 2.074695, 17.67243], [0.616328, 4.140302, 18.192491], [1.845874, 6.173361, 18.781886], [5.535275, 0.837775, 0.314562], [6.764785, 2.910701, 0.884965], [5.535275, 4.94118, 1.461048], [6.764535, 6.988338, 2.035632], [5.535275, 1.673952, 2.594669], [6.766117, 3.724613, 3.218363], [5.535275, 5.748561, 3.76837], [6.771055, 0.45064, 4.322615], [6.76527, 6.957446, 13.916481], [0.617074, 1.687595, 13.403513], [6.764753, 3.690047, 12.785267], [0.61238, 5.754703, 12.156059], [6.76536, 0.438888, 11.639314], [0.625716, 2.477208, 11.059943], [6.766768, 4.504771, 10.461522], [0.613412, 6.582632, 9.881146], [6.79471, 1.261082, 9.345781], [0.638897, 3.272965, 8.738092], [6.797521, 5.286939, 8.179457], [0.682429, 0.006554, 7.524481], [6.833262, 2.182997, 6.941915], [0.661834, 4.125794, 6.434629], [6.833639, 5.973046, 5.760602], [0.618008, 2.449769, 4.85114]]}}, {"cell": "clean Σ5(100) twist boundary", "dft_version": "0.2.0", "k_mesh": [4, 4, 2], "energy_eV": -584519.1276178955, "stress_GPa": [[1.8382, 0.0, -0.0], [0.0, 1.8382, -0.0], [-0.0, -0.0, 0.2944]], "total_site_moment_bohr_magnetons": 81.76, "start_made_by": "relaxation in the learned potential PET-OMat", "start_angstrom": {"symbols": ["Ni", "Ni", "Ni", "Ni", "Ni", "Ni", "Ni", "Ni", "Ni", "Ni", "Ni", "Ni", "Ni", "Ni", "Ni", "Ni", "Ni", "Ni", "Ni", "Ni", "Ni", "Ni", "Ni", "Ni", "Ni", "Ni", "Ni", "Ni", "Ni", "Ni", "Ni", "Ni", "Ni", "Ni", "Ni", "Ni", "Ni", "Ni", "Ni", "Ni", "Ni", "Ni", "Ni", "Ni", "Ni", "Ni", "Ni", "Ni", "Ni", "Ni", "Ni", "Ni", "Ni", "Ni", "Ni", "Ni", "Ni", "Ni", "Ni", "Ni", "Ni", "Ni", "Ni", "Ni", "Ni", "Ni", "Ni", "Ni", "Ni", "Ni", "Ni", "Ni", "Ni", "Ni", "Ni", "Ni", "Ni", "Ni", "Ni", "Ni", "Ni", "Ni", "Ni", "Ni", "Ni", "Ni", "Ni", "Ni", "Ni", "Ni", "Ni", "Ni", "Ni", "Ni", "Ni", "Ni", "Ni", "Ni", "Ni", "Ni"], "cell": [[7.378801, -2.4596, 0.0], [2.4596, 7.378801, 0.0], [0.0, 0.0, 17.910358]], "positions": [[7.440753, 2.481685, 14.490384], [2.401467, 2.464454, 14.490384], [2.470125, 4.872627, 14.490384], [4.92111, 2.47307, 14.270208], [7.372094, 0.073512, 14.490384], [8.627154, 3.716359, 16.165516], [3.704799, 3.686226, 16.165516], [6.13742, 1.259913, 16.165516], [1.215066, 1.22978, 16.165516], [8.61051, 1.243269, 16.227133], [7.38071, -2.446131, 0.010575], [7.368825, 0.003515, 0.010575], [7.370756, 2.484954, 0.010575], [2.471463, 2.461185, 0.010575], [2.473394, 4.942624, 0.010575], [1.215066, 1.22978, 1.765991], [8.61051, 1.243269, 1.704374], [8.627154, 3.716359, 1.765991], [3.704799, 3.686226, 1.765991], [6.13742, 1.259913, 1.765991], [2.401467, 2.464454, 3.441123], [2.470125, 4.872627, 3.441123], [7.38071, -2.446131, 3.661299], [7.372094, 0.073512, 3.441123], [7.440753, 2.481685, 3.441123], [2.750388, 5.713415, 12.396301], [7.091832, -0.767276, 12.396301], [6.599965, 2.761948, 12.396301], [8.61051, 1.243269, 12.616478], [3.242254, 2.184191, 12.396301], [6.909568, 1.00253, 10.72117], [1.472448, 2.001927, 10.72117], [8.369771, 2.944212, 10.72117], [2.932652, 3.943609, 10.72117], [7.38071, -2.446131, 10.659552], [8.61051, 1.243269, 8.965753], [3.184296, 2.223574, 8.965753], [2.711005, 5.655456, 8.965753], [7.131214, -0.709317, 8.965753], [6.657924, 2.722565, 8.965753], [2.932652, 3.943609, 7.210337], [4.92111, 2.47307, 7.271954], [6.909568, 1.00253, 7.210337], [1.472448, 2.001927, 7.210337], [8.369771, 2.944212, 7.210337], [7.091832, -0.767276, 5.535205], [6.599965, 2.761948, 5.535205], [8.61051, 1.243269, 5.315029], [3.242254, 2.184191, 5.535205], [2.750388, 5.713415, 5.535205], [2.521552, 0.022085, 14.490384], [7.320667, 4.924054, 14.490384], [4.929725, -0.046574, 14.490384], [7.38071, -2.446131, 14.270208], [4.912494, 4.992713, 14.490384], [3.707953, 1.256759, 16.165516], [6.164399, -1.232974, 16.165516], [3.67782, 6.179113, 16.165516], [6.134266, 3.68938, 16.165516], [3.69131, -1.216331, 16.227133], [4.92111, 2.47307, 0.010575], [4.909225, 4.922716, 0.010575], [2.451556, 0.025354, 0.010575], [7.390664, 4.920785, 0.010575], [4.932995, 0.023423, 0.010575], [6.134266, 3.68938, 1.765991], [3.69131, -1.216331, 1.704374], [3.707953, 1.256759, 1.765991], [6.164399, -1.232974, 1.765991], [3.67782, 6.179113, 1.765991], [7.320667, 4.924054, 3.441123], [4.929725, -0.046574, 3.441123], [4.92111, 2.47307, 3.661299], [4.912494, 4.992713, 3.441123], [2.521552, 0.022085, 3.441123], [5.209988, 0.794214, 12.396301], [4.632232, 4.151925, 12.396301], [1.680764, 0.302347, 12.396301], [3.69131, -1.216331, 12.616478], [8.161455, 4.643792, 12.396301], [4.449968, 5.921731, 10.72117], [6.391649, 4.461528, 10.72117], [3.450571, 0.484611, 10.72117], [5.392252, -0.975592, 10.72117], [4.92111, 2.47307, 10.659552], [3.69131, -1.216331, 8.965753], [8.103496, 4.683174, 8.965753], [5.170605, 0.736255, 8.965753], [4.671614, 4.209884, 8.965753], [1.738723, 0.262965, 8.965753], [5.392252, -0.975592, 7.210337], [7.38071, -2.446131, 7.271954], [4.449968, 5.921731, 7.210337], [6.391649, 4.461528, 7.210337], [3.450571, 0.484611, 7.210337], [4.632232, 4.151925, 5.535205], [1.680764, 0.302347, 5.535205], [3.69131, -1.216331, 5.315029], [8.161455, 4.643792, 5.535205], [5.209988, 0.794214, 5.535205]]}, "relaxed_by_dft_angstrom": {"symbols": ["Ni", "Ni", "Ni", "Ni", "Ni", "Ni", "Ni", "Ni", "Ni", "Ni", "Ni", "Ni", "Ni", "Ni", "Ni", "Ni", "Ni", "Ni", "Ni", "Ni", "Ni", "Ni", "Ni", "Ni", "Ni", "Ni", "Ni", "Ni", "Ni", "Ni", "Ni", "Ni", "Ni", "Ni", "Ni", "Ni", "Ni", "Ni", "Ni", "Ni", "Ni", "Ni", "Ni", "Ni", "Ni", "Ni", "Ni", "Ni", "Ni", "Ni", "Ni", "Ni", "Ni", "Ni", "Ni", "Ni", "Ni", "Ni", "Ni", "Ni", "Ni", "Ni", "Ni", "Ni", "Ni", "Ni", "Ni", "Ni", "Ni", "Ni", "Ni", "Ni", "Ni", "Ni", "Ni", "Ni", "Ni", "Ni", "Ni", "Ni", "Ni", "Ni", "Ni", "Ni", "Ni", "Ni", "Ni", "Ni", "Ni", "Ni", "Ni", "Ni", "Ni", "Ni", "Ni", "Ni", "Ni", "Ni", "Ni", "Ni"], "cell": [[7.378801, -2.4596, 0.0], [2.4596, 7.378801, 0.0], [0.0, 0.0, 17.910358]], "positions": [[7.438631, 2.476388, 14.48722], [2.403589, 2.469751, 14.48722], [2.464828, 4.874749, 14.48722], [4.92111, 2.47307, 14.270593], [7.377391, 0.07139, 14.48722], [8.626785, 3.713868, 16.164908], [3.702307, 3.686595, 16.164908], [6.139912, 1.259544, 16.164908], [1.215434, 1.232271, 16.164908], [8.61051, 1.24327, 16.226609], [7.38071, -2.446131, 0.010574], [7.368129, 0.004478, 0.010574], [7.371718, 2.485651, 0.010574], [2.470501, 2.460488, 0.010574], [2.474091, 4.941661, 0.010574], [1.215434, 1.232271, 1.766598], [8.61051, 1.24327, 1.704898], [8.626785, 3.713868, 1.766598], [3.702307, 3.686595, 1.766598], [6.139912, 1.259544, 1.766598], [2.403589, 2.469751, 3.444287], [2.464828, 4.874749, 3.444287], [7.38071, -2.446131, 3.660914], [7.377391, 0.07139, 3.444287], [7.438631, 2.476388, 3.444287], [2.744877, 5.714895, 12.399466], [7.097343, -0.768756, 12.399466], [6.598485, 2.756437, 12.399466], [8.61051, 1.24327, 12.616093], [3.243735, 2.189702, 12.399466], [6.907353, 1.003731, 10.721777], [1.471248, 1.999712, 10.721777], [8.370971, 2.946427, 10.721777], [2.934866, 3.942408, 10.721777], [7.38071, -2.446131, 10.660077], [8.61051, 1.24327, 8.965753], [3.184647, 2.222439, 8.965753], [2.71214, 5.655807, 8.965753], [7.13008, -0.709668, 8.965753], [6.657572, 2.7237, 8.965753], [2.934866, 3.942408, 7.209729], [4.92111, 2.47307, 7.27143], [6.907353, 1.003731, 7.209729], [1.471248, 1.999712, 7.209729], [8.370971, 2.946427, 7.209729], [7.097343, -0.768756, 5.532041], [6.598485, 2.756437, 5.532041], [8.61051, 1.24327, 5.315414], [3.243735, 2.189702, 5.532041], [2.744877, 5.714895, 5.532041], [2.51943, 0.016788, 14.48722], [7.322789, 4.929351, 14.48722], [4.924429, -0.044452, 14.48722], [7.38071, -2.446131, 14.270593], [4.917791, 4.990591, 14.48722], [3.707585, 1.254267, 16.164908], [6.161908, -1.232606, 16.164908], [3.680312, 6.178745, 16.164908], [6.134635, 3.691872, 16.164908], [3.69131, -1.216331, 16.226609], [4.92111, 2.47307, 0.010574], [4.908528, 4.923678, 0.010574], [2.452518, 0.026051, 0.010574], [7.389702, 4.920088, 0.010574], [4.933691, 0.022461, 0.010574], [6.134635, 3.691872, 1.766598], [3.69131, -1.216331, 1.704898], [3.707585, 1.254267, 1.766598], [6.161908, -1.232606, 1.766598], [3.680312, 6.178745, 1.766598], [7.322789, 4.929351, 3.444287], [4.924429, -0.044452, 3.444287], [4.92111, 2.47307, 3.660914], [4.917791, 4.990591, 3.444287], [2.51943, 0.016788, 3.444287], [5.204477, 0.795695, 12.399466], [4.637742, 4.150444, 12.399466], [1.679284, 0.296837, 12.399466], [3.69131, -1.216331, 12.616093], [8.162935, 4.649302, 12.399466], [4.447753, 5.922931, 10.721777], [6.390448, 4.459313, 10.721777], [3.451771, 0.486826, 10.721777], [5.394467, -0.976792, 10.721777], [4.92111, 2.47307, 10.660077], [3.69131, -1.216331, 8.965753], [8.103848, 4.68204, 8.965753], [5.17174, 0.736607, 8.965753], [4.670479, 4.209532, 8.965753], [1.738372, 0.264099, 8.965753], [5.394467, -0.976792, 7.209729], [7.38071, -2.446131, 7.27143], [4.447753, 5.922931, 7.209729], [6.390448, 4.459313, 7.209729], [3.451771, 0.486826, 7.209729], [4.637742, 4.150444, 5.532041], [1.679284, 0.296837, 5.532041], [3.69131, -1.216331, 5.315414], [8.162935, 4.649302, 5.532041], [5.204477, 0.795695, 5.532041]]}}, {"cell": "Σ5(100) twist boundary with one Pb", "site": "in place of one Ni, 0.0 Å from site 2, 12 neighbours at 2.62–2.67 Å and the next at 3.42", "energy_from_the_grain_eV": -1.159, "dft_version": "0.2.0", "k_mesh": [4, 4, 2], "energy_eV": -590594.073598123, "stress_GPa": [[-0.1207, -0.0, -0.0], [-0.0, -0.1207, 0.0], [-0.0, 0.0, -1.8105]], "total_site_moment_bohr_magnetons": 78.8, "start_made_by": "relaxation in the learned potential PET-OMat", "start_angstrom": {"symbols": ["Ni", "Ni", "Ni", "Pb", "Ni", "Ni", "Ni", "Ni", "Ni", "Ni", "Ni", "Ni", "Ni", "Ni", "Ni", "Ni", "Ni", "Ni", "Ni", "Ni", "Ni", "Ni", "Ni", "Ni", "Ni", "Ni", "Ni", "Ni", "Ni", "Ni", "Ni", "Ni", "Ni", "Ni", "Ni", "Ni", "Ni", "Ni", "Ni", "Ni", "Ni", "Ni", "Ni", "Ni", "Ni", "Ni", "Ni", "Ni", "Ni", "Ni", "Ni", "Ni", "Ni", "Ni", "Ni", "Ni", "Ni", "Ni", "Ni", "Ni", "Ni", "Ni", "Ni", "Ni", "Ni", "Ni", "Ni", "Ni", "Ni", "Ni", "Ni", "Ni", "Ni", "Ni", "Ni", "Ni", "Ni", "Ni", "Ni", "Ni", "Ni", "Ni", "Ni", "Ni", "Ni", "Ni", "Ni", "Ni", "Ni", "Ni", "Ni", "Ni", "Ni", "Ni", "Ni", "Ni", "Ni", "Ni", "Ni", "Ni"], "cell": [[7.378801, -2.4596, 0.0], [2.4596, 7.378801, 0.0], [0.0, 0.0, 17.910358]], "positions": [[7.560444, 2.469839, 14.473867], [2.283209, 2.483237, 14.473867], [2.517039, 4.8871, 14.499933], [4.921827, 2.476538, 14.260281], [7.326613, 0.065977, 14.499933], [8.647471, 3.709358, 16.199893], [3.675874, 3.73321, 16.246286], [6.16778, 1.219866, 16.246286], [1.196182, 1.243718, 16.199893], [8.611227, 1.246738, 16.261356], [7.381427, -2.442662, 0.048367], [7.374892, -0.004718, 0.055496], [7.380209, 2.486931, 0.050589], [2.463445, 2.466146, 0.050589], [2.468763, 4.957794, 0.055496], [1.215222, 1.234348, 1.799053], [8.611227, 1.246738, 1.733874], [8.628431, 3.718728, 1.799053], [3.703426, 3.689078, 1.79016], [6.140228, 1.263998, 1.79016], [2.404831, 2.471528, 3.460811], [2.465755, 4.873996, 3.460948], [7.381427, -2.442662, 3.680583], [7.377897, 0.07908, 3.460948], [7.438823, 2.481548, 3.460811], [2.729428, 5.71879, 12.390497], [7.114226, -0.765714, 12.390497], [6.665284, 2.748769, 12.322401], [8.611227, 1.246738, 12.588622], [3.178371, 2.204307, 12.322401], [6.917569, 0.997733, 10.68927], [1.453719, 1.991512, 10.684318], [8.389934, 2.961564, 10.684318], [2.926084, 3.955344, 10.68927], [7.381427, -2.442662, 10.64337], [8.611227, 1.246738, 8.94559], [3.184781, 2.22483, 8.955294], [2.712952, 5.662955, 8.941225], [7.130702, -0.709878, 8.941225], [6.658871, 2.728246, 8.955294], [2.936848, 3.94501, 7.204546], [4.921827, 2.476538, 7.2703], [6.906805, 1.008067, 7.204546], [1.472802, 2.005834, 7.202053], [8.370852, 2.947242, 7.202053], [7.095229, -0.764715, 5.53582], [6.596676, 2.759491, 5.537258], [8.611227, 1.246738, 5.321654], [3.246979, 2.193585, 5.537258], [2.748424, 5.717791, 5.53582], [2.511265, 0.071751, 14.499933], [7.332388, 4.881326, 14.499933], [4.915129, -0.162079, 14.473867], [7.381427, -2.442662, 14.279835], [4.928526, 5.115156, 14.473867], [3.665156, 1.230585, 16.246286], [6.154646, -1.249107, 16.199893], [3.689008, 6.202183, 16.199893], [6.178499, 3.722491, 16.246286], [3.692027, -1.212862, 16.261356], [4.921827, 2.476538, 0.040276], [4.911434, 4.93492, 0.050589], [2.44057, 0.023474, 0.055496], [7.403084, 4.929602, 0.055496], [4.932218, 0.018157, 0.050589], [6.134367, 3.694939, 1.79016], [3.692027, -1.212862, 1.733874], [3.709288, 1.258137, 1.79016], [6.164016, -1.230067, 1.799053], [3.679638, 6.183143, 1.799053], [7.319285, 4.93261, 3.460948], [4.926838, -0.040458, 3.460811], [4.921827, 2.476538, 3.674595], [4.916817, 4.993534, 3.460811], [2.524369, 0.020467, 3.460948], [5.194058, 0.733082, 12.322401], [4.649596, 4.219994, 12.322401], [1.679574, 0.28414, 12.390497], [3.692027, -1.212862, 12.588622], [8.164079, 4.668936, 12.390497], [4.436802, 5.944646, 10.684318], [6.400632, 4.47228, 10.68927], [3.44302, 0.480796, 10.68927], [5.406853, -0.991569, 10.684318], [4.921827, 2.476538, 10.64186], [3.692027, -1.212862, 8.94559], [8.108244, 4.685414, 8.941225], [5.173535, 0.739494, 8.955294], [4.670119, 4.213583, 8.955294], [1.73541, 0.267662, 8.941225], [5.392531, -0.972487, 7.202053], [7.381427, -2.442662, 7.257224], [4.451124, 5.925563, 7.202053], [6.390298, 4.461516, 7.204546], [3.453354, 0.49156, 7.204546], [4.638874, 4.151386, 5.537258], [1.680573, 0.303137, 5.53582], [3.692027, -1.212862, 5.321654], [8.16308, 4.64994, 5.53582], [5.20478, 0.80169, 5.537258]]}, "relaxed_by_dft_angstrom": {"symbols": ["Ni", "Ni", "Ni", "Pb", "Ni", "Ni", "Ni", "Ni", "Ni", "Ni", "Ni", "Ni", "Ni", "Ni", "Ni", "Ni", "Ni", "Ni", "Ni", "Ni", "Ni", "Ni", "Ni", "Ni", "Ni", "Ni", "Ni", "Ni", "Ni", "Ni", "Ni", "Ni", "Ni", "Ni", "Ni", "Ni", "Ni", "Ni", "Ni", "Ni", "Ni", "Ni", "Ni", "Ni", "Ni", "Ni", "Ni", "Ni", "Ni", "Ni", "Ni", "Ni", "Ni", "Ni", "Ni", "Ni", "Ni", "Ni", "Ni", "Ni", "Ni", "Ni", "Ni", "Ni", "Ni", "Ni", "Ni", "Ni", "Ni", "Ni", "Ni", "Ni", "Ni", "Ni", "Ni", "Ni", "Ni", "Ni", "Ni", "Ni", "Ni", "Ni", "Ni", "Ni", "Ni", "Ni", "Ni", "Ni", "Ni", "Ni", "Ni", "Ni", "Ni", "Ni", "Ni", "Ni", "Ni", "Ni", "Ni", "Ni"], "cell": [[7.378801, -2.4596, 0.0], [2.4596, 7.378801, 0.0], [0.0, 0.0, 17.910358]], "positions": [[7.560983, 2.476244, 14.470367], [2.28267, 2.476832, 14.470367], [2.513293, 4.887877, 14.505407], [4.921827, 2.476538, 14.25565], [7.33036, 0.065199, 14.505407], [8.646421, 3.708073, 16.201879], [3.671431, 3.730547, 16.249233], [6.172223, 1.222529, 16.249233], [1.197232, 1.245004, 16.201879], [8.611227, 1.246738, 16.258388], [7.381427, -2.442662, 0.050639], [7.375668, -0.004614, 0.055586], [7.379126, 2.486847, 0.051783], [2.464527, 2.46623, 0.051783], [2.467986, 4.95769, 0.055586], [1.21558, 1.234168, 1.799199], [8.611227, 1.246738, 1.733048], [8.628074, 3.718909, 1.799199], [3.703462, 3.688636, 1.791062], [6.140192, 1.264441, 1.791062], [2.4047, 2.471704, 3.460769], [2.466046, 4.87407, 3.460898], [7.381427, -2.442662, 3.682007], [7.377608, 0.079007, 3.460898], [7.438953, 2.481372, 3.460769], [2.737264, 5.717901, 12.395868], [7.10639, -0.764824, 12.395868], [6.664156, 2.748247, 12.313255], [8.611227, 1.246738, 12.589823], [3.179498, 2.20483, 12.313255], [6.91794, 0.995387, 10.687536], [1.453641, 1.992435, 10.68663], [8.390012, 2.960642, 10.68663], [2.925714, 3.957689, 10.687536], [7.381427, -2.442662, 10.644797], [8.611227, 1.246738, 8.945256], [3.183972, 2.224664, 8.952739], [2.711869, 5.662846, 8.942761], [7.131784, -0.709769, 8.942761], [6.659681, 2.728413, 8.952739], [2.935956, 3.946256, 7.203928], [4.921827, 2.476538, 7.269162], [6.907698, 1.00682, 7.203928], [1.472748, 2.005633, 7.201868], [8.370905, 2.947443, 7.201868], [7.095887, -0.764829, 5.53563], [6.596827, 2.761211, 5.537244], [8.611227, 1.246738, 5.321793], [3.246827, 2.191865, 5.537244], [2.747767, 5.717906, 5.53563], [2.510488, 0.068005, 14.505407], [7.333166, 4.885072, 14.505407], [4.921533, -0.162618, 14.470367], [7.381427, -2.442662, 14.278336], [4.922121, 5.115695, 14.470367], [3.667818, 1.226142, 16.249233], [6.153361, -1.248056, 16.201879], [3.690292, 6.201133, 16.201879], [6.175836, 3.726934, 16.249233], [3.692027, -1.212862, 16.258388], [4.921827, 2.476538, 0.039999], [4.911518, 4.933838, 0.051783], [2.440675, 0.022697, 0.055586], [7.402979, 4.930379, 0.055586], [4.932135, 0.019239, 0.051783], [6.133924, 3.694903, 1.791062], [3.692027, -1.212862, 1.733048], [3.709729, 1.258173, 1.791062], [6.164197, -1.229709, 1.799199], [3.679456, 6.182785, 1.799199], [7.319358, 4.932319, 3.460898], [4.926661, -0.040588, 3.460769], [4.921827, 2.476538, 3.675587], [4.916993, 4.993665, 3.460769], [2.524295, 0.020757, 3.460898], [5.193535, 0.734209, 12.313255], [4.650118, 4.218867, 12.313255], [1.680464, 0.291975, 12.395868], [3.692027, -1.212862, 12.589823], [8.163189, 4.661101, 12.395868], [4.437723, 5.944724, 10.68663], [6.402978, 4.472651, 10.687536], [3.440676, 0.480425, 10.687536], [5.40593, -0.991648, 10.68663], [4.921827, 2.476538, 10.632255], [3.692027, -1.212862, 8.945256], [8.108134, 4.686496, 8.942761], [5.173701, 0.738684, 8.952739], [4.669952, 4.214392, 8.952739], [1.735519, 0.266581, 8.942761], [5.392732, -0.97254, 7.201868], [7.381427, -2.442662, 7.258132], [4.450922, 5.925617, 7.201868], [6.391545, 4.462409, 7.203928], [3.452109, 0.490667, 7.203928], [4.637154, 4.151538, 5.537244], [1.680459, 0.302478, 5.53563], [3.692027, -1.212862, 5.321793], [8.163194, 4.650598, 5.53563], [5.2065, 0.801538, 5.537244]]}}, {"cell": "Σ5(100) twist boundary with one Pb", "site": "in place of one Ni, 0.2 Å from site 1, with like sites only 2.27 Å apart, 11 neighbours at 2.43–2.86 Å and the next at 3.14", "energy_from_the_grain_eV": -1.01, "dft_version": "0.2.0", "k_mesh": [4, 4, 2], "energy_eV": -590593.9198175691, "stress_GPa": [[-0.061, 0.0474, -0.3762], [0.0474, -0.3668, -0.3491], [-0.3762, -0.3491, -1.907]], "total_site_moment_bohr_magnetons": 78.91, "start_made_by": "relaxation in the learned potential PET-OMat", "start_angstrom": {"symbols": ["Ni", "Ni", "Ni", "Ni", "Ni", "Ni", "Ni", "Ni", "Ni", "Ni", "Ni", "Ni", "Ni", "Ni", "Ni", "Ni", "Ni", "Ni", "Ni", "Ni", "Ni", "Ni", "Ni", "Ni", "Ni", "Ni", "Pb", "Ni", "Ni", "Ni", "Ni", "Ni", "Ni", "Ni", "Ni", "Ni", "Ni", "Ni", "Ni", "Ni", "Ni", "Ni", "Ni", "Ni", "Ni", "Ni", "Ni", "Ni", "Ni", "Ni", "Ni", "Ni", "Ni", "Ni", "Ni", "Ni", "Ni", "Ni", "Ni", "Ni", "Ni", "Ni", "Ni", "Ni", "Ni", "Ni", "Ni", "Ni", "Ni", "Ni", "Ni", "Ni", "Ni", "Ni", "Ni", "Ni", "Ni", "Ni", "Ni", "Ni", "Ni", "Ni", "Ni", "Ni", "Ni", "Ni", "Ni", "Ni", "Ni", "Ni", "Ni", "Ni", "Ni", "Ni", "Ni", "Ni", "Ni", "Ni", "Ni", "Ni"], "cell": [[7.378801, -2.4596, 0.0], [2.4596, 7.378801, 0.0], [0.0, 0.0, 17.910358]], "positions": [[7.527955, 2.641062, 14.444243], [2.534198, 2.566358, 14.547033], [2.57238, 4.922243, 14.509748], [4.983747, 2.530174, 14.321453], [7.549524, 0.222679, 14.674807], [8.730809, 3.794935, 16.206128], [3.820457, 3.771873, 16.211195], [6.247075, 1.392052, 16.217838], [1.357876, 1.291366, 16.202758], [8.745443, 1.373002, 16.290785], [7.501876, -2.366343, 0.035474], [7.485567, 0.096241, 0.026058], [7.475535, 2.582638, 0.043623], [2.576749, 2.543024, 0.042933], [2.593248, 5.036057, 0.052697], [1.32214, 1.309484, 1.787444], [8.703854, 1.337803, 1.722095], [8.729604, 3.794158, 1.780621], [3.812489, 3.768076, 1.772305], [6.251656, 1.342958, 1.790405], [2.503716, 2.579902, 3.418124], [2.580082, 4.942996, 3.440894], [7.439844, -2.408983, 3.647353], [7.482075, 0.126925, 3.446474], [7.54866, 2.581397, 3.504847], [2.690913, 5.673342, 12.36913], [6.928719, -0.818504, 12.573916], [6.440873, 2.577431, 12.386181], [8.607164, 1.333297, 12.639891], [3.047944, 2.1695, 12.380599], [6.754259, 0.954751, 10.65141], [1.382476, 1.934347, 10.662601], [8.263646, 2.84557, 10.670946], [2.836718, 3.888659, 10.689969], [7.274561, -2.565611, 10.615233], [8.497193, 1.158589, 8.933891], [3.078421, 2.159072, 8.917649], [2.613208, 5.569554, 8.925445], [7.017312, -0.791738, 8.948974], [6.534531, 2.655947, 8.927971], [2.834877, 3.866499, 7.185053], [4.808734, 2.413518, 7.240397], [6.806656, 0.922509, 7.192292], [1.3586, 1.923198, 7.177221], [8.264085, 2.86907, 7.206254], [6.974168, -0.823028, 5.470795], [6.506899, 2.660463, 5.532947], [8.563591, 1.198098, 5.323221], [3.138703, 2.089287, 5.513163], [2.623944, 5.663215, 5.556941], [2.67688, 0.117804, 14.441644], [7.441374, 5.080439, 14.548063], [5.068049, 0.080454, 14.564626], [7.535517, -2.501971, 14.398112], [5.018798, 5.049434, 14.492291], [3.811332, 1.340734, 16.211024], [6.283212, -1.148426, 16.224444], [3.813324, 6.237647, 16.199177], [6.243658, 3.796218, 16.187116], [3.791576, -1.114204, 16.248601], [5.033977, 2.567926, 0.043807], [5.025896, 5.014429, 0.042984], [2.562003, 0.1036, 0.044237], [7.49124, 5.008406, 0.034332], [5.043073, 0.113106, 0.033719], [6.242585, 3.769345, 1.794019], [3.789813, -1.122379, 1.727765], [3.81075, 1.330387, 1.778458], [6.272559, -1.151396, 1.759809], [3.794435, 6.266737, 1.801903], [7.427184, 5.038663, 3.419902], [5.045062, 0.021502, 3.439242], [4.979401, 2.504473, 3.648249], [5.02437, 5.049021, 3.450971], [2.633487, 0.127118, 3.509527], [4.880009, 0.78448, 12.387288], [4.527845, 4.079394, 12.442711], [1.709779, 0.127362, 12.362394], [3.660487, -1.341849, 12.588395], [7.994566, 4.354408, 12.457688], [4.371863, 5.821683, 10.680608], [6.282656, 4.333325, 10.71462], [3.328239, 0.422743, 10.642803], [5.230136, -1.082552, 10.658754], [4.772781, 2.410842, 10.631886], [3.573196, -1.312121, 8.924445], [7.990743, 4.59712, 8.940107], [5.057762, 0.663912, 8.927043], [4.568571, 4.130366, 8.932379], [1.619571, 0.187119, 8.931163], [5.29741, -1.054543, 7.192963], [7.264303, -2.505529, 7.250301], [4.347119, 5.843265, 7.184814], [6.283499, 4.383068, 7.171168], [3.343737, 0.40861, 7.204825], [4.513999, 4.094406, 5.467977], [1.582004, 0.203532, 5.533527], [3.646652, -1.2591, 5.325647], [8.060888, 4.552748, 5.514046], [5.086565, 0.740947, 5.55675]]}, "relaxed_by_dft_angstrom": {"symbols": ["Ni", "Ni", "Ni", "Ni", "Ni", "Ni", "Ni", "Ni", "Ni", "Ni", "Ni", "Ni", "Ni", "Ni", "Ni", "Ni", "Ni", "Ni", "Ni", "Ni", "Ni", "Ni", "Ni", "Ni", "Ni", "Ni", "Pb", "Ni", "Ni", "Ni", "Ni", "Ni", "Ni", "Ni", "Ni", "Ni", "Ni", "Ni", "Ni", "Ni", "Ni", "Ni", "Ni", "Ni", "Ni", "Ni", "Ni", "Ni", "Ni", "Ni", "Ni", "Ni", "Ni", "Ni", "Ni", "Ni", "Ni", "Ni", "Ni", "Ni", "Ni", "Ni", "Ni", "Ni", "Ni", "Ni", "Ni", "Ni", "Ni", "Ni", "Ni", "Ni", "Ni", "Ni", "Ni", "Ni", "Ni", "Ni", "Ni", "Ni", "Ni", "Ni", "Ni", "Ni", "Ni", "Ni", "Ni", "Ni", "Ni", "Ni", "Ni", "Ni", "Ni", "Ni", "Ni", "Ni", "Ni", "Ni", "Ni", "Ni"], "cell": [[7.378801, -2.4596, 0.0], [2.4596, 7.378801, 0.0], [0.0, 0.0, 17.910358]], "positions": [[7.534184, 2.637981, 14.440507], [2.536117, 2.57965, 14.547908], [2.586804, 4.934814, 14.512452], [4.991305, 2.536128, 14.318716], [7.548953, 0.211722, 14.682553], [8.737101, 3.797479, 16.205292], [3.82489, 3.776192, 16.21349], [6.248255, 1.391431, 16.215892], [1.366565, 1.296151, 16.208473], [8.748063, 1.378124, 16.285187], [7.508698, -2.361132, 0.037459], [7.492078, 0.101404, 0.028396], [7.479756, 2.581279, 0.042554], [2.582955, 2.546066, 0.041394], [2.596144, 5.041472, 0.049381], [1.330995, 1.314929, 1.786476], [8.713031, 1.348115, 1.722746], [8.736785, 3.798401, 1.783098], [3.819416, 3.771992, 1.767773], [6.258251, 1.346391, 1.792648], [2.512335, 2.590801, 3.417233], [2.596503, 4.948181, 3.439751], [7.448112, -2.403733, 3.643832], [7.493633, 0.13048, 3.446505], [7.559177, 2.592087, 3.512351], [2.675014, 5.667588, 12.362291], [6.918402, -0.815244, 12.5694], [6.441733, 2.582357, 12.383971], [8.606771, 1.318952, 12.638232], [3.047522, 2.145799, 12.386828], [6.754733, 0.955104, 10.641314], [1.386134, 1.927505, 10.663481], [8.260346, 2.842671, 10.666159], [2.832966, 3.884021, 10.695527], [7.263995, -2.569515, 10.610656], [8.492424, 1.152668, 8.931699], [3.074235, 2.156153, 8.919632], [2.608144, 5.563298, 8.926602], [7.017898, -0.794059, 8.946264], [6.529227, 2.653008, 8.928045], [2.827482, 3.862046, 7.182228], [4.797252, 2.409303, 7.23997], [6.801299, 0.917954, 7.191413], [1.35509, 1.915755, 7.175083], [8.258722, 2.863562, 7.210764], [6.962664, -0.827472, 5.461647], [6.498193, 2.651267, 5.532932], [8.555052, 1.192415, 5.326088], [3.12779, 2.076344, 5.511931], [2.610482, 5.658441, 5.559371], [2.681291, 0.131992, 14.440043], [7.449441, 5.075656, 14.551553], [5.074994, 0.079247, 14.567928], [7.530479, -2.489338, 14.403535], [5.02841, 5.057408, 14.489484], [3.818109, 1.347399, 16.207786], [6.284574, -1.148982, 16.235528], [3.817537, 6.243448, 16.196048], [6.2487, 3.797488, 16.186675], [3.797196, -1.105325, 16.248453], [5.041407, 2.575102, 0.043521], [5.031677, 5.020115, 0.041001], [2.567277, 0.105218, 0.045587], [7.495637, 5.00741, 0.03476], [5.047349, 0.11895, 0.035829], [6.251183, 3.773939, 1.794077], [3.797124, -1.113399, 1.728237], [3.818362, 1.336799, 1.780507], [6.279283, -1.149479, 1.756946], [3.801414, 6.269649, 1.803577], [7.435595, 5.049316, 3.419745], [5.060565, 0.027225, 3.437324], [4.987588, 2.511461, 3.64446], [5.035603, 5.053563, 3.451784], [2.644464, 0.138907, 3.51777], [4.889531, 0.78764, 12.387421], [4.513319, 4.076843, 12.450982], [1.695674, 0.110914, 12.369395], [3.656682, -1.338246, 12.588872], [7.980399, 4.352489, 12.456601], [4.362541, 5.820121, 10.680017], [6.277496, 4.332648, 10.71368], [3.324266, 0.414236, 10.648031], [5.222229, -1.084167, 10.651769], [4.765978, 2.403736, 10.632567], [3.562127, -1.315756, 8.925455], [7.984708, 4.597896, 8.937794], [5.0527, 0.658373, 8.925899], [4.564531, 4.125419, 8.932944], [1.614566, 0.183212, 8.930414], [5.290455, -1.057241, 7.190325], [7.252959, -2.509047, 7.249944], [4.338253, 5.83762, 7.185322], [6.276987, 4.377122, 7.170296], [3.338827, 0.401574, 7.208143], [4.501087, 4.090358, 5.459034], [1.572689, 0.192562, 5.532986], [3.637459, -1.264141, 5.329813], [8.047788, 4.541799, 5.515208], [5.076501, 0.735758, 5.559086]]}}], "run_times": ["r²SCAN equation of state in the DFT code (1 atoms): 30 s on 16 vCPUs (AMD EPYC).", "vibrations with the learned potential PET-OMat (108 atoms): 71 s on 16 vCPUs (AMD EPYC).", "search for sites, and vibrations, with the learned potential PET-OMat, 4 runs (88 to 108 atoms): 80 to 198 s each on 16 vCPUs (AMD EPYC, Intel Xeon).", "r²SCAN relaxation, 4 runs (100 to 108 atoms): 260 to 522 s each on 16 vCPUs (AMD EPYC).", "search for the boundary's structure with the learned potential PET-OMat, 3 runs (88 to 100 atoms): 43 to 80 s each on 16 vCPUs (AMD EPYC, Intel Xeon).", "r²SCAN relaxation, 8 runs (88 to 100 atoms): 182 to 1,144 s each on 60 vCPUs (AMD EPYC)."]}